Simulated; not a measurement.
{"material": "Zn in Pt at 650 K", "family": "solutes at the grain boundaries of a chip's metals", "design": {"metal": "Pt", "solute": "Zn", "kelvin": 650}, "subject": "A solute's segregation to high-angle grain boundaries of a metal", "method": "The DFT code: r²SCAN with PAW at 420 eV and Gaussian smearing of 0.2 eV, extrapolated to none, with spin where the host is Ni, and a starting spin on solutes that may keep one. One solute lies in a cube of 108 atoms, or at one of three high-angle boundaries in a periodic bicrystal of 88 to 100. The learned potential PET-OMat (or PET-MAD, for O and F in Ni) picks up to four sites at each, and DFT relaxes them. The boundaries' widths, the harmonic vibrations and the thermal expansion come from such a potential. White and Coghlan's isotherm combines the sites. Each energy is corrected, from DFT's stress, for the strain that the cell would release if the grain could swell or the boundary widen. The boundary's stiffness is the potential's.", "check_against_measurements": {"summary": "Fourteen pairs, eleven in Cu or Ni and one each in Al, Pt and Nb, were compared with tracer diffusion, Auger spectra, microanalysis and boundary energies (among them Divinski and co-workers' on Ag, Bi, Ge and Ni in Cu), whose methods can differ by 0.3 eV, and by 0.9 for Fe in Cu. The change between two solutes, which was tested only in Cu and Ni, was 0.28 eV off, against 0.46 for predicting no change (in Cu alone, 0.27 against 0.34), with 17 of 18 large changes in the right direction, and our values were on average 0.2 eV too strong, and up to 0.5, or 0.7 for Co in Nb, a metal that isn't offered because one of our boundaries in it is unsound. The measured values were about 0.6 of ours, so the error grows with the strength, and none stronger than −1.1 eV was checked outside Fe. In Fe, which isn't offered, ten pairs did worse than predicting no change (0.55 against 0.35). Six more pairs, whose measurements are probably only bounds, came out 0.2 to 0.7 eV stronger than those, and nothing checks a solute in Ag, the deepest site or the added volume. The clean boundaries' energies, which the reports print, failed a check against hot metals (0.92 J/m² in Cu, against 0.63).", "properties": {"free energy of segregation to the boundaries": {"bar": "missed, with an error in a change of 0.28 eV on the fourteen pairs that we picked after seeing the measurements and before calculating, which is just at the bar and beats the 0.46 of predicting no change, and of 0.47 eV, with 12 of 18 large changes in the right direction, under the rules as first written, where predicting no change gives 0.39", "least_change_taken_as_resolved": "0.55 eV"}}, "failed": {"a clean boundary's energy": "an error in a change of 0.60 in the logarithm, against a bar of 0.30 and 0.50 for predicting no change"}}, "limits": "Three ordered boundaries stand for a polycrystal's. The sites fill independently, so solutes neither attract nor repel one another, beyond their own images 7 to 10 Å away. Whether the solute would dissolve or precipitate isn't tested. A site is set aside if the boundary rebuilds around it and stays so without the solute. In the small cell one grain can slide about 1 Å towards a solute. Such sites are kept, and their number is rough. A solute with no preference comes out near −0.05 eV, since the sites that are counted can make several monolayers. A solute with spin starts from one state in each cell, and no lower one is sought. In test cells of non-magnetic metals, of which only Cu's had a grain boundary, other starts lowered none by more than 0.13 eV, except Co in Au (0.7 eV).", "values": [{"property": "volume that one dissolved atom adds", "value": -1.954, "unit": "Å³"}, {"property": "free energy of segregation to the boundaries", "value": 0.086, "unit": "eV"}, {"property": "segregation energy at the deepest site that was calculated", "value": -0.097, "unit": "eV"}], "free_energy_of_segregation_eV_by_kelvin": {"400": 0.042, "500": 0.06, "600": 0.077, "700": 0.094, "800": 0.11, "900": 0.125}, "report": "Pt is fcc here, with a = 3.940 Å and a bulk modulus of 272 GPa.\nIn the grain, Zn (in place of one Pt, 12 neighbours at 2.75 Å and the next at 3.95) changes the volume by -1.95 Å³, or -13% of one Pt atom's. The learned potential PET-OMat relaxed that cell, and r²SCAN relaxed it further.\nThe energy to move one Zn from the grain to each site, without vibrations, so that a negative one attracts it. The learned potential PET-OMat picked and first relaxed these sites, and r²SCAN in the DFT code relaxed them further wherever its forces asked for that. A site's number names a place in that clean boundary, and is the same for every solute in this metal. Its count can take in other sites that are nearly alike.\n  Σ5(210) tilt, clean 0.95 J/m² at 0 K:\n    -0.08 eV, counted as 5.8 sites/nm² (in place of one Pt, 0.1 Å from site 2, 10 neighbours at 2.43–3.04 Å and the next at 3.73)\n    -0.05 eV, counted as 5.8 sites/nm² (in place of one Pt, 0.2 Å from site 1, 10 neighbours at 2.41–2.98 Å and the next at 3.74)\n    +0.00 eV, counted as 17.3 sites/nm² (in place of one Pt, 0.0 Å from site 8, 12 neighbours at 2.65–2.88 Å and the next at 3.89)\n    +0.38 eV, counted as 5.8 sites/nm² (interstitial, 10 neighbours at 2.45–3.02 Å and the next at 3.48)\n  Σ9(221) tilt, clean 0.64 J/m² at 0 K:\n    -0.10 eV, counted as 4.3 sites/nm² (in place of one Pt, 0.0 Å from site 8, with like sites only 2.78 Å apart, 12 neighbours at 2.65–2.82 Å and the next at 3.88)\n    +0.02 eV, counted as 4.3 sites/nm² (in place of one Pt, 0.0 Å from site 5, with like sites only 2.76 Å apart, 12 neighbours at 2.73–2.86 Å and the next at 3.82)\n    +0.13 eV, counted as 8.6 sites/nm² (in place of one Pt, 0.0 Å from site 4, with like sites only 2.79 Å apart, 11 neighbours at 2.67–2.91 Å and the next at 3.84)\n  Σ5(100) twist, clean 0.62 J/m² at 0 K:\n    -0.04 eV, counted as 2.6 sites/nm² (in place of one Pt, 0.0 Å from site 4, 12 neighbours at 2.72–2.74 Å and the next at 3.95)\n    -0.02 eV, counted as 20.6 sites/nm² (in place of one Pt, 0.1 Å from site 3, with like sites only 2.73 Å apart, 12 neighbours at 2.67–2.94 Å and the next at 3.86)\n    +0.19 eV, counted as 20.6 sites/nm² (in place of one Pt, 0.0 Å from site 1, with like sites only 2.56 Å apart, 10 neighbours at 2.50–2.85 Å and the next at 3.53)\nTo the three boundaries together, at 650 K and a quarter of a monolayer, the free energy of segregation is +0.09 eV. It would be -0.05 without the vibrations and thermal expansion, which are the learned potential's, on the structures that it relaxed.", "cells": [{"cell": "clean grain", "k_mesh": [6, 6, 6], "energy_eV": -1353972.806777636, "stress_GPa": [[-0.2623, 0.0, -0.0], [0.0, -0.2623, 0.0], [-0.0, 0.0, -0.2623]], "total_site_moment_bohr_magnetons": 0.0, "start_made_by": "the ideal lattice", "start_angstrom": {"symbols": ["Pt", "Pt", "Pt", "Pt", "Pt", "Pt", "Pt", "Pt", "Pt", "Pt", "Pt", "Pt", "Pt", "Pt", "Pt", "Pt", "Pt", "Pt", "Pt", "Pt", "Pt", "Pt", "Pt", "Pt", "Pt", "Pt", "Pt", "Pt", "Pt", "Pt", "Pt", "Pt", "Pt", "Pt", "Pt", "Pt", "Pt", "Pt", "Pt", "Pt", "Pt", "Pt", "Pt", "Pt", "Pt", "Pt", "Pt", "Pt", "Pt", "Pt", "Pt", "Pt", "Pt", "Pt", "Pt", "Pt", "Pt", "Pt", "Pt", "Pt", "Pt", "Pt", "Pt", "Pt", "Pt", "Pt", "Pt", "Pt", "Pt", "Pt", "Pt", "Pt", "Pt", "Pt", "Pt", "Pt", "Pt", "Pt", "Pt", "Pt", "Pt", "Pt", "Pt", "Pt", "Pt", "Pt", "Pt", "Pt", "Pt", "Pt", "Pt", "Pt", "Pt", "Pt", "Pt", "Pt", "Pt", "Pt", "Pt", "Pt", "Pt", "Pt", "Pt", "Pt", "Pt", "Pt", "Pt", "Pt"], "cell": [[11.8194, 0.0, 0.0], [0.0, 11.8194, 0.0], [0.0, 0.0, 11.8194]], "positions": [[0.0, 0.0, 0.0], [0.0, 1.9699, 1.9699], [1.9699, 0.0, 1.9699], [1.9699, 1.9699, 0.0], [0.0, 0.0, 3.9398], [0.0, 1.9699, 5.9097], [1.9699, 0.0, 5.9097], [1.9699, 1.9699, 3.9398], [0.0, 0.0, 7.8796], [0.0, 1.9699, 9.8495], [1.9699, 0.0, 9.8495], [1.9699, 1.9699, 7.8796], [0.0, 3.9398, 0.0], [0.0, 5.9097, 1.9699], [1.9699, 3.9398, 1.9699], [1.9699, 5.9097, 0.0], [0.0, 3.9398, 3.9398], [0.0, 5.9097, 5.9097], [1.9699, 3.9398, 5.9097], [1.9699, 5.9097, 3.9398], [0.0, 3.9398, 7.8796], [0.0, 5.9097, 9.8495], [1.9699, 3.9398, 9.8495], [1.9699, 5.9097, 7.8796], [0.0, 7.8796, 0.0], [0.0, 9.8495, 1.9699], [1.9699, 7.8796, 1.9699], [1.9699, 9.8495, 0.0], [0.0, 7.8796, 3.9398], [0.0, 9.8495, 5.9097], [1.9699, 7.8796, 5.9097], [1.9699, 9.8495, 3.9398], [0.0, 7.8796, 7.8796], [0.0, 9.8495, 9.8495], [1.9699, 7.8796, 9.8495], [1.9699, 9.8495, 7.8796], [3.9398, 0.0, 0.0], [3.9398, 1.9699, 1.9699], [5.9097, 0.0, 1.9699], [5.9097, 1.9699, 0.0], [3.9398, 0.0, 3.9398], [3.9398, 1.9699, 5.9097], [5.9097, 0.0, 5.9097], [5.9097, 1.9699, 3.9398], [3.9398, 0.0, 7.8796], [3.9398, 1.9699, 9.8495], [5.9097, 0.0, 9.8495], [5.9097, 1.9699, 7.8796], [3.9398, 3.9398, 0.0], [3.9398, 5.9097, 1.9699], [5.9097, 3.9398, 1.9699], [5.9097, 5.9097, 0.0], [3.9398, 3.9398, 3.9398], [3.9398, 5.9097, 5.9097], [5.9097, 3.9398, 5.9097], [5.9097, 5.9097, 3.9398], [3.9398, 3.9398, 7.8796], [3.9398, 5.9097, 9.8495], [5.9097, 3.9398, 9.8495], [5.9097, 5.9097, 7.8796], [3.9398, 7.8796, 0.0], [3.9398, 9.8495, 1.9699], [5.9097, 7.8796, 1.9699], [5.9097, 9.8495, 0.0], [3.9398, 7.8796, 3.9398], [3.9398, 9.8495, 5.9097], [5.9097, 7.8796, 5.9097], [5.9097, 9.8495, 3.9398], [3.9398, 7.8796, 7.8796], [3.9398, 9.8495, 9.8495], [5.9097, 7.8796, 9.8495], [5.9097, 9.8495, 7.8796], [7.8796, 0.0, 0.0], [7.8796, 1.9699, 1.9699], [9.8495, 0.0, 1.9699], [9.8495, 1.9699, 0.0], [7.8796, 0.0, 3.9398], [7.8796, 1.9699, 5.9097], [9.8495, 0.0, 5.9097], [9.8495, 1.9699, 3.9398], [7.8796, 0.0, 7.8796], [7.8796, 1.9699, 9.8495], [9.8495, 0.0, 9.8495], [9.8495, 1.9699, 7.8796], [7.8796, 3.9398, 0.0], [7.8796, 5.9097, 1.9699], [9.8495, 3.9398, 1.9699], [9.8495, 5.9097, 0.0], [7.8796, 3.9398, 3.9398], [7.8796, 5.9097, 5.9097], [9.8495, 3.9398, 5.9097], [9.8495, 5.9097, 3.9398], [7.8796, 3.9398, 7.8796], [7.8796, 5.9097, 9.8495], [9.8495, 3.9398, 9.8495], [9.8495, 5.9097, 7.8796], [7.8796, 7.8796, 0.0], [7.8796, 9.8495, 1.9699], [9.8495, 7.8796, 1.9699], [9.8495, 9.8495, 0.0], [7.8796, 7.8796, 3.9398], [7.8796, 9.8495, 5.9097], [9.8495, 7.8796, 5.9097], [9.8495, 9.8495, 3.9398], [7.8796, 7.8796, 7.8796], [7.8796, 9.8495, 9.8495], [9.8495, 7.8796, 9.8495], [9.8495, 9.8495, 7.8796]]}, "relaxed_by_dft_angstrom": {"symbols": ["Pt", "Pt", "Pt", "Pt", "Pt", "Pt", "Pt", "Pt", "Pt", "Pt", "Pt", "Pt", "Pt", "Pt", "Pt", "Pt", "Pt", "Pt", "Pt", "Pt", "Pt", "Pt", "Pt", "Pt", "Pt", "Pt", "Pt", "Pt", "Pt", "Pt", "Pt", "Pt", "Pt", "Pt", "Pt", "Pt", "Pt", "Pt", "Pt", "Pt", "Pt", "Pt", "Pt", "Pt", "Pt", "Pt", "Pt", "Pt", "Pt", "Pt", "Pt", "Pt", "Pt", "Pt", "Pt", "Pt", "Pt", "Pt", "Pt", "Pt", "Pt", "Pt", "Pt", "Pt", "Pt", "Pt", "Pt", "Pt", "Pt", "Pt", "Pt", "Pt", "Pt", "Pt", "Pt", "Pt", "Pt", "Pt", "Pt", "Pt", "Pt", "Pt", "Pt", "Pt", "Pt", "Pt", "Pt", "Pt", "Pt", "Pt", "Pt", "Pt", "Pt", "Pt", "Pt", "Pt", "Pt", "Pt", "Pt", "Pt", "Pt", "Pt", "Pt", "Pt", "Pt", "Pt", "Pt", "Pt"], "cell": [[11.8194, 0.0, 0.0], [0.0, 11.8194, 0.0], [0.0, 0.0, 11.8194]], "positions": [[-0.0, -0.0, -0.0], [-0.0, 1.9699, 1.9699], [1.9699, -0.0, 1.9699], [1.9699, 1.9699, -0.0], [-0.0, -0.0, 3.9398], [-0.0, 1.9699, 5.9097], [1.9699, -0.0, 5.9097], [1.9699, 1.9699, 3.9398], [-0.0, -0.0, 7.8796], [-0.0, 1.9699, 9.8495], [1.9699, -0.0, 9.8495], [1.9699, 1.9699, 7.8796], [-0.0, 3.9398, -0.0], [-0.0, 5.9097, 1.9699], [1.9699, 3.9398, 1.9699], [1.9699, 5.9097, -0.0], [-0.0, 3.9398, 3.9398], [-0.0, 5.9097, 5.9097], [1.9699, 3.9398, 5.9097], [1.9699, 5.9097, 3.9398], [-0.0, 3.9398, 7.8796], [-0.0, 5.9097, 9.8495], [1.9699, 3.9398, 9.8495], [1.9699, 5.9097, 7.8796], [-0.0, 7.8796, -0.0], [-0.0, 9.8495, 1.9699], [1.9699, 7.8796, 1.9699], [1.9699, 9.8495, -0.0], [-0.0, 7.8796, 3.9398], [-0.0, 9.8495, 5.9097], [1.9699, 7.8796, 5.9097], [1.9699, 9.8495, 3.9398], [-0.0, 7.8796, 7.8796], [-0.0, 9.8495, 9.8495], [1.9699, 7.8796, 9.8495], [1.9699, 9.8495, 7.8796], [3.9398, -0.0, -0.0], [3.9398, 1.9699, 1.9699], [5.9097, -0.0, 1.9699], [5.9097, 1.9699, -0.0], [3.9398, -0.0, 3.9398], [3.9398, 1.9699, 5.9097], [5.9097, -0.0, 5.9097], [5.9097, 1.9699, 3.9398], [3.9398, -0.0, 7.8796], [3.9398, 1.9699, 9.8495], [5.9097, -0.0, 9.8495], [5.9097, 1.9699, 7.8796], [3.9398, 3.9398, -0.0], [3.9398, 5.9097, 1.9699], [5.9097, 3.9398, 1.9699], [5.9097, 5.9097, -0.0], [3.9398, 3.9398, 3.9398], [3.9398, 5.9097, 5.9097], [5.9097, 3.9398, 5.9097], [5.9097, 5.9097, 3.9398], [3.9398, 3.9398, 7.8796], [3.9398, 5.9097, 9.8495], [5.9097, 3.9398, 9.8495], [5.9097, 5.9097, 7.8796], [3.9398, 7.8796, -0.0], [3.9398, 9.8495, 1.9699], [5.9097, 7.8796, 1.9699], [5.9097, 9.8495, -0.0], [3.9398, 7.8796, 3.9398], [3.9398, 9.8495, 5.9097], [5.9097, 7.8796, 5.9097], [5.9097, 9.8495, 3.9398], [3.9398, 7.8796, 7.8796], [3.9398, 9.8495, 9.8495], [5.9097, 7.8796, 9.8495], [5.9097, 9.8495, 7.8796], [7.8796, -0.0, -0.0], [7.8796, 1.9699, 1.9699], [9.8495, -0.0, 1.9699], [9.8495, 1.9699, -0.0], [7.8796, -0.0, 3.9398], [7.8796, 1.9699, 5.9097], [9.8495, -0.0, 5.9097], [9.8495, 1.9699, 3.9398], [7.8796, -0.0, 7.8796], [7.8796, 1.9699, 9.8495], [9.8495, -0.0, 9.8495], [9.8495, 1.9699, 7.8796], [7.8796, 3.9398, -0.0], [7.8796, 5.9097, 1.9699], [9.8495, 3.9398, 1.9699], [9.8495, 5.9097, -0.0], [7.8796, 3.9398, 3.9398], [7.8796, 5.9097, 5.9097], [9.8495, 3.9398, 5.9097], [9.8495, 5.9097, 3.9398], [7.8796, 3.9398, 7.8796], [7.8796, 5.9097, 9.8495], [9.8495, 3.9398, 9.8495], [9.8495, 5.9097, 7.8796], [7.8796, 7.8796, -0.0], [7.8796, 9.8495, 1.9699], [9.8495, 7.8796, 1.9699], [9.8495, 9.8495, -0.0], [7.8796, 7.8796, 3.9398], [7.8796, 9.8495, 5.9097], [9.8495, 7.8796, 5.9097], [9.8495, 9.8495, 3.9398], [7.8796, 7.8796, 7.8796], [7.8796, 9.8495, 9.8495], [9.8495, 7.8796, 9.8495], [9.8495, 9.8495, 7.8796]]}}, {"cell": "grain with one Zn", "site": "in place of one Pt, 12 neighbours at 2.75 Å and the next at 3.95", "energy_from_the_grain_eV": 0.0, "k_mesh": [6, 6, 6], "energy_eV": -1344763.2743287708, "stress_GPa": [[0.0591, -0.0, 0.0], [-0.0, 0.0591, 0.0], [0.0, 0.0, 0.0591]], "total_site_moment_bohr_magnetons": 0.0, "start_made_by": "relaxation in the learned potential PET-OMat", "start_angstrom": {"symbols": ["Zn", "Pt", "Pt", "Pt", "Pt", "Pt", "Pt", "Pt", "Pt", "Pt", "Pt", "Pt", "Pt", "Pt", "Pt", "Pt", "Pt", "Pt", "Pt", "Pt", "Pt", "Pt", "Pt", "Pt", "Pt", "Pt", "Pt", "Pt", "Pt", "Pt", "Pt", "Pt", "Pt", "Pt", "Pt", "Pt", "Pt", "Pt", "Pt", "Pt", "Pt", "Pt", "Pt", "Pt", "Pt", "Pt", "Pt", "Pt", "Pt", "Pt", "Pt", "Pt", "Pt", "Pt", "Pt", "Pt", "Pt", "Pt", "Pt", "Pt", "Pt", "Pt", "Pt", "Pt", "Pt", "Pt", "Pt", "Pt", "Pt", "Pt", "Pt", "Pt", "Pt", "Pt", "Pt", "Pt", "Pt", "Pt", "Pt", "Pt", "Pt", "Pt", "Pt", "Pt", "Pt", "Pt", "Pt", "Pt", "Pt", "Pt", "Pt", "Pt", "Pt", "Pt", "Pt", "Pt", "Pt", "Pt", "Pt", "Pt", "Pt", "Pt", "Pt", "Pt", "Pt", "Pt", "Pt", "Pt"], "cell": [[11.8194, 0.0, 0.0], [0.0, 11.8194, 0.0], [0.0, 0.0, 11.8194]], "positions": [[0.001142, 0.002503, 0.005775], [0.001142, 1.952026, 1.955298], [1.950664, 0.002503, 1.955298], [1.950664, 1.952026, 0.005775], [0.001142, 0.002503, 3.9497], [0.001142, 1.975815, 5.915475], [1.974453, 0.002503, 5.915475], [1.963666, 1.965028, 3.934755], [0.001142, 0.002503, 7.88125], [0.001142, 1.952026, 9.875653], [1.950664, 0.002503, 9.875653], [1.963666, 1.965028, 7.896195], [0.001142, 3.946428, 0.005775], [0.001142, 5.912203, 1.979087], [1.963666, 3.931483, 1.9683], [1.974453, 5.912203, 0.005775], [0.001142, 3.95057, 3.953841], [0.001142, 5.912203, 5.915475], [1.974283, 3.938793, 5.915475], [1.974283, 5.912203, 3.942065], [0.001142, 3.95057, 7.877109], [0.001142, 5.912203, 9.851864], [1.963666, 3.931483, 9.862651], [1.974283, 5.912203, 7.888885], [0.001142, 7.877978, 0.005775], [0.001142, 9.872381, 1.955298], [1.963666, 7.892923, 1.9683], [1.950664, 9.872381, 0.005775], [0.001142, 7.873837, 3.953841], [0.001142, 9.848592, 5.915475], [1.974283, 7.885613, 5.915475], [1.963666, 9.859379, 3.934755], [0.001142, 7.873837, 7.877109], [0.001142, 9.872381, 9.875653], [1.963666, 7.892923, 9.862651], [1.963666, 9.859379, 7.896195], [3.945067, 0.002503, 0.005775], [3.930122, 1.965028, 1.9683], [5.910842, 0.002503, 1.979087], [5.910842, 1.975815, 0.005775], [3.949208, 0.002503, 3.953841], [3.937432, 1.975644, 5.915475], [5.910842, 0.002503, 5.915475], [5.910842, 1.975644, 3.942065], [3.949208, 0.002503, 7.877109], [3.930122, 1.965028, 9.862651], [5.910842, 0.002503, 9.851864], [5.910842, 1.975644, 7.888885], [3.949208, 3.95057, 0.005775], [3.937432, 5.912203, 1.978916], [5.910842, 3.938793, 1.978916], [5.910842, 5.912203, 0.005775], [3.93605, 3.937411, 3.940683], [3.940682, 5.912203, 5.915475], [5.910842, 3.942044, 5.915475], [5.910842, 5.912203, 3.945316], [3.93605, 3.937411, 7.890267], [3.937432, 5.912203, 9.852034], [5.910842, 3.938793, 9.852034], [5.910842, 5.912203, 7.885634], [3.949208, 7.873837, 0.005775], [3.930122, 9.859379, 1.9683], [5.910842, 7.885613, 1.978916], [5.910842, 9.848592, 0.005775], [3.93605, 7.886995, 3.940683], [3.937432, 9.848762, 5.915475], [5.910842, 7.882363, 5.915475], [5.910842, 9.848762, 3.942065], [3.93605, 7.886995, 7.890267], [3.930122, 9.859379, 9.862651], [5.910842, 7.885613, 9.852034], [5.910842, 9.848762, 7.888885], [7.876616, 0.002503, 0.005775], [7.891561, 1.965028, 1.9683], [9.871019, 0.002503, 1.955298], [9.871019, 1.952026, 0.005775], [7.872475, 0.002503, 3.953841], [7.884251, 1.975644, 5.915475], [9.84723, 0.002503, 5.915475], [9.858017, 1.965028, 3.934755], [7.872475, 0.002503, 7.877109], [7.891561, 1.965028, 9.862651], [9.871019, 0.002503, 9.875653], [9.858017, 1.965028, 7.896195], [7.872475, 3.95057, 0.005775], [7.884251, 5.912203, 1.978916], [9.858017, 3.931483, 1.9683], [9.84723, 5.912203, 0.005775], [7.885634, 3.937411, 3.940683], [7.881001, 5.912203, 5.915475], [9.847401, 3.938793, 5.915475], [9.847401, 5.912203, 3.942065], [7.885634, 3.937411, 7.890267], [7.884251, 5.912203, 9.852034], [9.858017, 3.931483, 9.862651], [9.847401, 5.912203, 7.888885], [7.872475, 7.873837, 0.005775], [7.891561, 9.859379, 1.9683], [9.858017, 7.892923, 1.9683], [9.871019, 9.872381, 0.005775], [7.885634, 7.886995, 3.940683], [7.884251, 9.848762, 5.915475], [9.847401, 7.885613, 5.915475], [9.858017, 9.859379, 3.934755], [7.885634, 7.886995, 7.890267], [7.891561, 9.859379, 9.862651], [9.858017, 7.892923, 9.862651], [9.858017, 9.859379, 7.896195]]}, "relaxed_by_dft_angstrom": {"symbols": ["Zn", "Pt", "Pt", "Pt", "Pt", "Pt", "Pt", "Pt", "Pt", "Pt", "Pt", "Pt", "Pt", "Pt", "Pt", "Pt", "Pt", "Pt", "Pt", "Pt", "Pt", "Pt", "Pt", "Pt", "Pt", "Pt", "Pt", "Pt", "Pt", "Pt", "Pt", "Pt", "Pt", "Pt", "Pt", "Pt", "Pt", "Pt", "Pt", "Pt", "Pt", "Pt", "Pt", "Pt", "Pt", "Pt", "Pt", "Pt", "Pt", "Pt", "Pt", "Pt", "Pt", "Pt", "Pt", "Pt", "Pt", "Pt", "Pt", "Pt", "Pt", "Pt", "Pt", "Pt", "Pt", "Pt", "Pt", "Pt", "Pt", "Pt", "Pt", "Pt", "Pt", "Pt", "Pt", "Pt", "Pt", "Pt", "Pt", "Pt", "Pt", "Pt", "Pt", "Pt", "Pt", "Pt", "Pt", "Pt", "Pt", "Pt", "Pt", "Pt", "Pt", "Pt", "Pt", "Pt", "Pt", "Pt", "Pt", "Pt", "Pt", "Pt", "Pt", "Pt", "Pt", "Pt", "Pt", "Pt"], "cell": [[11.8194, 0.0, 0.0], [0.0, 11.8194, 0.0], [0.0, 0.0, 11.8194]], "positions": [[0.001142, 0.002503, 0.005775], [0.001142, 1.947922, 1.951194], [1.94656, 0.002503, 1.951194], [1.94656, 1.947922, 0.005775], [0.001142, 0.002503, 3.951415], [0.001142, 1.977163, 5.915475], [1.975802, 0.002503, 5.915475], [1.962113, 1.963475, 3.933865], [0.001142, 0.002503, 7.879535], [0.001142, 1.947922, 9.879757], [1.94656, 0.002503, 9.879757], [1.962113, 1.963475, 7.897086], [0.001142, 3.948143, 0.005775], [0.001142, 5.912203, 1.980435], [1.962113, 3.930593, 1.966747], [1.975802, 5.912203, 0.005775], [0.001142, 3.950763, 3.954035], [0.001142, 5.912203, 5.915475], [1.97498, 3.938785, 5.915475], [1.97498, 5.912203, 3.942056], [0.001142, 3.950763, 7.876916], [0.001142, 5.912203, 9.850515], [1.962113, 3.930593, 9.864204], [1.97498, 5.912203, 7.888894], [0.001142, 7.876263, 0.005775], [0.001142, 9.876485, 1.951194], [1.962113, 7.893814, 1.966747], [1.94656, 9.876485, 0.005775], [0.001142, 7.873644, 3.954035], [0.001142, 9.847243, 5.915475], [1.97498, 7.885622, 5.915475], [1.962113, 9.860932, 3.933865], [0.001142, 7.873644, 7.876916], [0.001142, 9.876485, 9.879757], [1.962113, 7.893814, 9.864204], [1.962113, 9.860932, 7.897086], [3.946782, 0.002503, 0.005775], [3.929231, 1.963475, 1.966747], [5.910842, 0.002503, 1.980435], [5.910842, 1.977163, 0.005775], [3.949401, 0.002503, 3.954035], [3.937423, 1.976341, 5.915475], [5.910842, 0.002503, 5.915475], [5.910842, 1.976341, 3.942056], [3.949401, 0.002503, 7.876916], [3.929231, 1.963475, 9.864204], [5.910842, 0.002503, 9.850515], [5.910842, 1.976341, 7.888894], [3.949401, 3.950763, 0.005775], [3.937423, 5.912203, 1.979613], [5.910842, 3.938785, 1.979613], [5.910842, 5.912203, 0.005775], [3.934092, 3.935453, 3.938725], [3.940916, 5.912203, 5.915475], [5.910842, 3.942277, 5.915475], [5.910842, 5.912203, 3.945549], [3.934092, 3.935453, 7.892225], [3.937423, 5.912203, 9.851337], [5.910842, 3.938785, 9.851337], [5.910842, 5.912203, 7.885401], [3.949401, 7.873644, 0.005775], [3.929231, 9.860932, 1.966747], [5.910842, 7.885622, 1.979613], [5.910842, 9.847243, 0.005775], [3.934092, 7.888953, 3.938725], [3.937423, 9.848065, 5.915475], [5.910842, 7.882129, 5.915475], [5.910842, 9.848065, 3.942056], [3.934092, 7.888953, 7.892225], [3.929231, 9.860932, 9.864204], [5.910842, 7.885622, 9.851337], [5.910842, 9.848065, 7.888894], [7.874902, 0.002503, 0.005775], [7.892452, 1.963475, 1.966747], [9.875123, 0.002503, 1.951194], [9.875123, 1.947922, 0.005775], [7.872282, 0.002503, 3.954035], [7.88426, 1.976341, 5.915475], [9.845882, 0.002503, 5.915475], [9.85957, 1.963475, 3.933865], [7.872282, 0.002503, 7.876916], [7.892452, 1.963475, 9.864204], [9.875123, 0.002503, 9.879757], [9.85957, 1.963475, 7.897086], [7.872282, 3.950763, 0.005775], [7.88426, 5.912203, 1.979613], [9.85957, 3.930593, 1.966747], [9.845882, 5.912203, 0.005775], [7.887592, 3.935453, 3.938725], [7.880768, 5.912203, 5.915475], [9.846704, 3.938785, 5.915475], [9.846704, 5.912203, 3.942056], [7.887592, 3.935453, 7.892225], [7.88426, 5.912203, 9.851337], [9.85957, 3.930593, 9.864204], [9.846704, 5.912203, 7.888894], [7.872282, 7.873644, 0.005775], [7.892452, 9.860932, 1.966747], [9.85957, 7.893814, 1.966747], [9.875123, 9.876485, 0.005775], [7.887592, 7.888953, 3.938725], [7.88426, 9.848065, 5.915475], [9.846704, 7.885622, 5.915475], [9.85957, 9.860932, 3.933865], [7.887592, 7.888953, 7.892225], [7.892452, 9.860932, 9.864204], [9.85957, 7.893814, 9.864204], [9.85957, 9.860932, 7.897086]]}}, {"cell": "clean Σ5(210) tilt boundary", "k_mesh": [4, 4, 2], "energy_eV": -1103228.8338448205, "stress_GPa": [[5.284, 0.005, -0.0001], [0.005, 3.7323, -0.0756], [-0.0001, -0.0756, -1.5503]], "total_site_moment_bohr_magnetons": 0.0, "start_made_by": "relaxation in the learned potential PET-OMat", "start_angstrom": {"symbols": ["Pt", "Pt", "Pt", "Pt", "Pt", "Pt", "Pt", "Pt", "Pt", "Pt", "Pt", "Pt", "Pt", "Pt", "Pt", "Pt", "Pt", "Pt", "Pt", "Pt", "Pt", "Pt", "Pt", "Pt", "Pt", "Pt", "Pt", "Pt", "Pt", "Pt", "Pt", "Pt", "Pt", "Pt", "Pt", "Pt", "Pt", "Pt", "Pt", "Pt", "Pt", "Pt", "Pt", "Pt", "Pt", "Pt", "Pt", "Pt", "Pt", "Pt", "Pt", "Pt", "Pt", "Pt", "Pt", "Pt", "Pt", "Pt", "Pt", "Pt", "Pt", "Pt", "Pt", "Pt", "Pt", "Pt", "Pt", "Pt", "Pt", "Pt", "Pt", "Pt", "Pt", "Pt", "Pt", "Pt", "Pt", "Pt", "Pt", "Pt", "Pt", "Pt", "Pt", "Pt", "Pt", "Pt", "Pt", "Pt"], "cell": [[7.8796, 0.0, 0.0], [0.0, 8.809661, 0.0], [1.9699, 1.321449, 20.163874]], "positions": [[4.420425, 8.940608, 15.567156], [6.389138, 1.971275, 16.802819], [4.419363, 3.713237, 17.410833], [4.419332, 9.838997, 18.395701], [6.389177, 2.865525, 19.31274], [0.479443, 7.724606, 0.01131], [2.449308, 0.690646, 0.873755], [4.419154, 2.526835, 1.790793], [4.419123, 8.652595, 2.775661], [2.449347, 1.584896, 3.383676], [2.44816, 7.830054, 4.619339], [2.450258, 1.742711, 14.331318], [4.420389, 3.486267, 13.748027], [2.449947, 5.22453, 12.743186], [2.449637, 2.652631, 11.829232], [4.419395, 4.417099, 10.988842], [8.359043, 1.778086, 10.093247], [2.449191, 3.543902, 9.197652], [4.418948, 5.308371, 8.357262], [4.418639, 2.736472, 7.443308], [2.448196, 4.474734, 6.438467], [2.448428, 1.81346, 5.855177], [6.390325, 4.535777, 15.567156], [8.359038, 6.376106, 16.802819], [6.389263, 8.118067, 17.410833], [6.389232, 5.434167, 18.395701], [8.359077, 7.270356, 19.31274], [2.449343, 3.319776, 0.01131], [4.419208, 5.095476, 0.873755], [6.389054, 6.931665, 1.790793], [6.389023, 4.247765, 2.775661], [4.419247, 5.989726, 3.383676], [4.41806, 3.425224, 4.619339], [4.420158, 6.147541, 14.331318], [6.390289, 7.891098, 13.748027], [4.419847, 9.62936, 12.743186], [4.419537, 7.057461, 11.829232], [6.389295, 8.82193, 10.988842], [2.449343, 6.182916, 10.093247], [4.419091, 7.948732, 9.197652], [6.388848, 0.90354, 8.357262], [6.388539, 7.141302, 7.443308], [4.418096, 8.879565, 6.438467], [4.418328, 6.21829, 5.855177], [8.360225, 8.940608, 15.567156], [2.449338, 1.971275, 16.802819], [8.359163, 3.713237, 17.410833], [8.359132, 9.838997, 18.395701], [2.449377, 2.865525, 19.31274], [4.419243, 7.724606, 0.01131], [6.389108, 0.690646, 0.873755], [0.479354, 2.526835, 1.790793], [0.479323, 8.652595, 2.775661], [6.389147, 1.584896, 3.383676], [6.38796, 7.830054, 4.619339], [6.390058, 1.742711, 14.331318], [8.360189, 3.486267, 13.748027], [6.389747, 5.22453, 12.743186], [6.389437, 2.652631, 11.829232], [8.359195, 4.417099, 10.988842], [4.419243, 1.778086, 10.093247], [6.388991, 3.543902, 9.197652], [8.358748, 5.308371, 8.357262], [8.358439, 2.736472, 7.443308], [6.387996, 4.474734, 6.438467], [6.388228, 1.81346, 5.855177], [2.450525, 4.535777, 15.567156], [4.419238, 6.376106, 16.802819], [2.449463, 8.118067, 17.410833], [2.449432, 5.434167, 18.395701], [4.419277, 7.270356, 19.31274], [6.389143, 3.319776, 0.01131], [0.479408, 5.095476, 0.873755], [2.449254, 6.931665, 1.790793], [2.449223, 4.247765, 2.775661], [0.479447, 5.989726, 3.383676], [0.47826, 3.425224, 4.619339], [8.359958, 6.147541, 14.331318], [2.450489, 7.891098, 13.748027], [8.359647, 9.62936, 12.743186], [8.359337, 7.057461, 11.829232], [2.449495, 8.82193, 10.988842], [6.389143, 6.182916, 10.093247], [8.358891, 7.948732, 9.197652], [2.449048, 0.90354, 8.357262], [2.448739, 7.141302, 7.443308], [8.357896, 8.879565, 6.438467], [8.358128, 6.21829, 5.855177]]}, "relaxed_by_dft_angstrom": {"symbols": ["Pt", "Pt", "Pt", "Pt", "Pt", "Pt", "Pt", "Pt", "Pt", "Pt", "Pt", "Pt", "Pt", "Pt", "Pt", "Pt", "Pt", "Pt", "Pt", "Pt", "Pt", "Pt", "Pt", "Pt", "Pt", "Pt", "Pt", "Pt", "Pt", "Pt", "Pt", "Pt", "Pt", "Pt", "Pt", "Pt", "Pt", "Pt", "Pt", "Pt", "Pt", "Pt", "Pt", "Pt", "Pt", "Pt", "Pt", "Pt", "Pt", "Pt", "Pt", "Pt", "Pt", "Pt", "Pt", "Pt", "Pt", "Pt", "Pt", "Pt", "Pt", "Pt", "Pt", "Pt", "Pt", "Pt", "Pt", "Pt", "Pt", "Pt", "Pt", "Pt", "Pt", "Pt", "Pt", "Pt", "Pt", "Pt", "Pt", "Pt", "Pt", "Pt", "Pt", "Pt", "Pt", "Pt", "Pt", "Pt"], "cell": [[7.8796, 0.0, 0.0], [0.0, 8.809661, 0.0], [1.9699, 1.321449, 20.163874]], "positions": [[4.418885, 8.900562, 15.565268], [6.38922, 1.964491, 16.80086], [4.419169, 3.714616, 17.413106], [4.419176, 9.846449, 18.402788], [6.389084, 2.867283, 19.309547], [0.479443, 7.724607, 0.01131], [2.449401, 0.688888, 0.876948], [4.41931, 2.519383, 1.783707], [4.419316, 8.651215, 2.773388], [2.449265, 1.59168, 3.385634], [2.449701, 7.8701, 4.621226], [2.449333, 1.714236, 14.336395], [4.419274, 3.464528, 13.737968], [2.449259, 5.21137, 12.732208], [2.449268, 2.638514, 11.83629], [4.41917, 4.408812, 10.97956], [8.359043, 1.778085, 10.093247], [2.449416, 3.552189, 9.206934], [4.419317, 5.322488, 8.350204], [4.419327, 2.749631, 7.454286], [2.449311, 4.496473, 6.448527], [2.449353, 1.841935, 5.8501], [6.388785, 4.495732, 15.565268], [8.35912, 6.369321, 16.80086], [6.389069, 8.119447, 17.413106], [6.389076, 5.441619, 18.402788], [8.358984, 7.272113, 19.309547], [2.449343, 3.319776, 0.01131], [4.419301, 5.093718, 0.876948], [6.38921, 6.924213, 1.783707], [6.389216, 4.246385, 2.773388], [4.419165, 5.99651, 3.385634], [4.419601, 3.465269, 4.621226], [4.419233, 6.119067, 14.336395], [6.389174, 7.869359, 13.737968], [4.419159, 9.616201, 12.732208], [4.419168, 7.043344, 11.83629], [6.38907, 8.813643, 10.97956], [2.449343, 6.182916, 10.093247], [4.419316, 7.95702, 9.206934], [6.389217, 0.917657, 8.350204], [6.389227, 7.154462, 7.454286], [4.419211, 8.901304, 6.448527], [4.419253, 6.246765, 5.8501], [8.358685, 8.900562, 15.565268], [2.44942, 1.964491, 16.80086], [8.358969, 3.714616, 17.413106], [8.358976, 9.846449, 18.402788], [2.449284, 2.867283, 19.309547], [4.419243, 7.724607, 0.01131], [6.389201, 0.688888, 0.876948], [0.47951, 2.519383, 1.783707], [0.479516, 8.651215, 2.773388], [6.389065, 1.59168, 3.385634], [6.389501, 7.8701, 4.621226], [6.389133, 1.714236, 14.336395], [8.359074, 3.464528, 13.737968], [6.389059, 5.21137, 12.732208], [6.389068, 2.638514, 11.83629], [8.35897, 4.408812, 10.97956], [4.419243, 1.778085, 10.093247], [6.389216, 3.552189, 9.206934], [8.359117, 5.322488, 8.350204], [8.359127, 2.749631, 7.454286], [6.389111, 4.496473, 6.448527], [6.389153, 1.841935, 5.8501], [2.448985, 4.495732, 15.565268], [4.41932, 6.369321, 16.80086], [2.449269, 8.119447, 17.413106], [2.449276, 5.441619, 18.402788], [4.419184, 7.272113, 19.309547], [6.389143, 3.319776, 0.01131], [0.479501, 5.093718, 0.876948], [2.44941, 6.924213, 1.783707], [2.449416, 4.246385, 2.773388], [0.479365, 5.99651, 3.385634], [0.479801, 3.465269, 4.621226], [8.359033, 6.119067, 14.336395], [2.449374, 7.869359, 13.737968], [8.358959, 9.616201, 12.732208], [8.358968, 7.043344, 11.83629], [2.44927, 8.813643, 10.97956], [6.389143, 6.182916, 10.093247], [8.359116, 7.95702, 9.206934], [2.449417, 0.917657, 8.350204], [2.449427, 7.154462, 7.454286], [8.359011, 8.901304, 6.448527], [8.359053, 6.246765, 5.8501]]}}, {"cell": "Σ5(210) tilt boundary with one Zn", "site": "in place of one Pt, 0.1 Å from site 2, 10 neighbours at 2.43–3.04 Å and the next at 3.73", "energy_from_the_grain_eV": -0.077, "k_mesh": [4, 4, 2], "energy_eV": -1094019.371897062, "stress_GPa": [[5.4481, -0.0014, 0.0023], [-0.0014, 4.1545, 0.0076], [0.0023, 0.0076, -0.827]], "total_site_moment_bohr_magnetons": 0.0, "start_made_by": "relaxation in the learned potential PET-OMat", "start_angstrom": {"symbols": ["Pt", "Pt", "Pt", "Pt", "Pt", "Pt", "Pt", "Pt", "Pt", "Pt", "Pt", "Pt", "Pt", "Pt", "Pt", "Pt", "Pt", "Pt", "Pt", "Pt", "Pt", "Pt", "Pt", "Pt", "Pt", "Pt", "Pt", "Pt", "Pt", "Pt", "Pt", "Pt", "Pt", "Pt", "Pt", "Pt", "Pt", "Pt", "Pt", "Pt", "Pt", "Pt", "Pt", "Pt", "Pt", "Pt", "Pt", "Pt", "Pt", "Pt", "Pt", "Pt", "Pt", "Pt", "Pt", "Pt", "Pt", "Pt", "Pt", "Pt", "Pt", "Pt", "Pt", "Pt", "Pt", "Pt", "Pt", "Zn", "Pt", "Pt", "Pt", "Pt", "Pt", "Pt", "Pt", "Pt", "Pt", "Pt", "Pt", "Pt", "Pt", "Pt", "Pt", "Pt", "Pt", "Pt", "Pt", "Pt"], "cell": [[7.8796, 0.0, 0.0], [0.0, 8.809661, 0.0], [1.9699, 1.321449, 20.163874]], "positions": [[4.416998, 8.775857, 15.55672], [6.399181, 2.034977, 16.807983], [4.420987, 3.809787, 17.391348], [4.422045, 9.927256, 18.401129], [6.38009, 2.976996, 19.30912], [0.490228, 7.806166, 0.008721], [2.453181, 0.768791, 0.881067], [4.413403, 2.605381, 1.790115], [4.421989, 8.73494, 2.783989], [2.452321, 1.681967, 3.386243], [2.45015, 7.873013, 4.621376], [2.459472, 1.640686, 14.353205], [4.416115, 3.426024, 13.771453], [2.459258, 5.16019, 12.74288], [2.455648, 2.582724, 11.853703], [4.416366, 4.352721, 10.988008], [8.3563, 1.713569, 10.110965], [2.446915, 3.49112, 9.217445], [4.417293, 5.266353, 8.351857], [4.416992, 2.688493, 7.464101], [2.446418, 4.427338, 6.459842], [2.448727, 1.764093, 5.859167], [6.372503, 4.471245, 15.56586], [8.363664, 6.470594, 16.767961], [6.375242, 8.201079, 17.419593], [6.367227, 5.548002, 18.341373], [8.362112, 7.354075, 19.278974], [2.452877, 3.407261, -0.007241], [4.415836, 5.168634, 0.845158], [6.392564, 7.000264, 1.75852], [6.39203, 4.328399, 2.764411], [4.431432, 6.075589, 3.368132], [4.419813, 3.474482, 4.632321], [4.416846, 6.070343, 14.429156], [6.407647, 7.795122, 13.768501], [4.416088, 9.550936, 12.750482], [4.416185, 6.98571, 11.864014], [6.38441, 8.74888, 11.003803], [2.447752, 6.121443, 10.104912], [4.41661, 7.892729, 9.224005], [6.386049, 0.856078, 8.369541], [6.387401, 7.093011, 7.45636], [4.417311, 8.829408, 6.472984], [4.415343, 6.176853, 5.843606], [8.357036, 8.95313, 15.615266], [2.446363, 2.034887, 16.806989], [8.361361, 3.830028, 17.438447], [8.362157, 9.97953, 18.443383], [2.46542, 2.976694, 19.308797], [4.415815, 7.80637, 0.00815], [6.393131, 0.774924, 0.88645], [0.491721, 2.605353, 1.790018], [0.482486, 8.734248, 2.784168], [6.393067, 1.681655, 3.387407], [6.388111, 7.878808, 4.621612], [6.372367, 1.640415, 14.353909], [8.35633, 3.381228, 13.725215], [6.37321, 5.160493, 12.742959], [6.377391, 2.582537, 11.854244], [8.356282, 4.345971, 10.982573], [4.416902, 1.715129, 10.112304], [6.38659, 3.491072, 9.217763], [8.356483, 5.266255, 8.353082], [8.356887, 2.68607, 7.4623], [6.388079, 4.429297, 6.459174], [6.384899, 1.76679, 5.861667], [2.461861, 4.475226, 15.567781], [4.422008, 6.44245, 16.837213], [2.4682, 8.202051, 17.421081], [2.47705, 5.548075, 18.343622], [4.423366, 7.34781, 19.262284], [6.392617, 3.398191, 0.027458], [0.490519, 5.16849, 0.845361], [2.452614, 7.00379, 1.78039], [2.452543, 4.339076, 2.777569], [0.474513, 6.074639, 3.368329], [0.478042, 3.473469, 4.632789], [8.355622, 6.011965, 14.335258], [2.425688, 7.794816, 13.768306], [8.356369, 9.559787, 12.748044], [8.356676, 6.983656, 11.853542], [2.448303, 8.749425, 11.002728], [6.385618, 6.121575, 10.105621], [8.35654, 7.894067, 9.224074], [2.447561, 0.857506, 8.367987], [2.446829, 7.094111, 7.45698], [8.356525, 8.831002, 6.468306], [8.358514, 6.178824, 5.84379]]}, "relaxed_by_dft_angstrom": {"symbols": ["Pt", "Pt", "Pt", "Pt", "Pt", "Pt", "Pt", "Pt", "Pt", "Pt", "Pt", "Pt", "Pt", "Pt", "Pt", "Pt", "Pt", "Pt", "Pt", "Pt", "Pt", "Pt", "Pt", "Pt", "Pt", "Pt", "Pt", "Pt", "Pt", "Pt", "Pt", "Pt", "Pt", "Pt", "Pt", "Pt", "Pt", "Pt", "Pt", "Pt", "Pt", "Pt", "Pt", "Pt", "Pt", "Pt", "Pt", "Pt", "Pt", "Pt", "Pt", "Pt", "Pt", "Pt", "Pt", "Pt", "Pt", "Pt", "Pt", "Pt", "Pt", "Pt", "Pt", "Pt", "Pt", "Pt", "Pt", "Zn", "Pt", "Pt", "Pt", "Pt", "Pt", "Pt", "Pt", "Pt", "Pt", "Pt", "Pt", "Pt", "Pt", "Pt", "Pt", "Pt", "Pt", "Pt", "Pt", "Pt"], "cell": [[7.8796, 0.0, 0.0], [0.0, 8.809661, 0.0], [1.9699, 1.321449, 20.163874]], "positions": [[4.418467, 8.756333, 15.549462], [6.394607, 2.017583, 16.815935], [4.421483, 3.794513, 17.38556], [4.421818, 9.917753, 18.39829], [6.379171, 2.971501, 19.313384], [0.4903, 7.798585, -0.00636], [2.451967, 0.77143, 0.881294], [4.408995, 2.607156, 1.794291], [4.421707, 8.738227, 2.772216], [2.451705, 1.683816, 3.390063], [2.449511, 7.890174, 4.618558], [2.451349, 1.645249, 14.359299], [4.416517, 3.427391, 13.781928], [2.459621, 5.162337, 12.754253], [2.456568, 2.587542, 11.855234], [4.416723, 4.357531, 10.996353], [8.356325, 1.717127, 10.110928], [2.448123, 3.494735, 9.220233], [4.4172, 5.270429, 8.353793], [4.417132, 2.690801, 7.463843], [2.447861, 4.429017, 6.462], [2.447466, 1.770763, 5.862532], [6.387144, 4.483129, 15.575015], [8.362013, 6.433072, 16.77823], [6.372246, 8.178595, 17.405435], [6.355891, 5.536817, 18.341865], [8.360694, 7.338094, 19.280851], [2.452004, 3.398841, -0.006839], [4.407433, 5.170072, 0.849168], [6.391457, 6.999127, 1.751261], [6.39144, 4.335547, 2.757281], [4.428848, 6.085896, 3.37086], [4.423916, 3.487167, 4.627538], [4.419774, 6.071133, 14.440559], [6.398918, 7.802704, 13.757831], [4.417272, 9.559615, 12.758342], [4.416978, 6.991778, 11.864986], [6.383331, 8.753173, 11.000886], [2.452326, 6.122673, 10.104242], [4.41729, 7.897024, 9.220801], [6.384633, 0.860784, 8.366848], [6.386856, 7.096795, 7.454051], [4.419151, 8.832758, 6.465053], [4.415997, 6.178062, 5.847027], [8.358852, 8.917479, 15.597557], [2.449467, 2.020146, 16.815542], [8.360181, 3.806609, 17.460489], [8.361481, 9.960947, 18.436897], [2.464382, 2.971513, 19.313469], [4.413451, 7.798537, -0.006761], [6.391869, 0.772283, 0.885583], [0.494908, 2.607508, 1.794535], [0.481504, 8.737645, 2.772527], [6.392008, 1.683213, 3.384392], [6.389555, 7.891837, 4.615014], [6.383375, 1.646728, 14.359056], [8.358328, 3.392862, 13.730339], [6.375563, 5.161847, 12.753886], [6.377502, 2.587001, 11.855097], [8.356969, 4.350781, 10.988663], [4.417231, 1.720873, 10.113994], [6.385806, 3.494903, 9.220816], [8.356411, 5.27026, 8.358905], [8.357027, 2.688871, 7.464105], [6.386999, 4.432016, 6.463772], [6.386381, 1.776134, 5.861242], [2.451832, 4.489336, 15.57862], [4.420277, 6.424185, 16.841697], [2.467839, 8.181476, 17.408337], [2.486696, 5.537136, 18.343378], [4.421626, 7.336812, 19.252266], [6.391396, 3.393009, 0.037724], [0.496068, 5.170501, 0.848899], [2.451963, 7.008736, 1.773587], [2.451467, 4.345006, 2.781537], [0.474856, 6.084701, 3.370844], [0.475696, 3.489481, 4.632008], [8.357014, 6.041375, 14.331659], [2.437302, 7.801467, 13.757784], [8.357266, 9.561299, 12.745304], [8.357363, 6.986693, 11.843007], [2.450565, 8.753662, 11.000207], [6.381631, 6.122306, 10.105533], [8.356543, 7.898539, 9.218826], [2.449319, 0.861351, 8.367726], [2.447453, 7.097631, 7.454007], [8.355101, 8.832182, 6.462188], [8.357936, 6.179737, 5.848616]]}}, {"cell": "Σ5(210) tilt boundary with one Zn", "site": "in place of one Pt, 0.2 Å from site 1, 10 neighbours at 2.41–2.98 Å and the next at 3.74", "energy_from_the_grain_eV": -0.046, "k_mesh": [4, 4, 2], "energy_eV": -1094019.3412007405, "stress_GPa": [[5.4583, 0.0002, -0.0055], [0.0002, 4.0333, 0.4026], [-0.0055, 0.4026, -0.8189]], "total_site_moment_bohr_magnetons": 0.0, "start_made_by": "relaxation in the learned potential PET-OMat", "start_angstrom": {"symbols": ["Pt", "Pt", "Pt", "Pt", "Pt", "Pt", "Pt", "Pt", "Pt", "Pt", "Pt", "Pt", "Pt", "Pt", "Pt", "Pt", "Pt", "Pt", "Pt", "Pt", "Pt", "Zn", "Pt", "Pt", "Pt", "Pt", "Pt", "Pt", "Pt", "Pt", "Pt", "Pt", "Pt", "Pt", "Pt", "Pt", "Pt", "Pt", "Pt", "Pt", "Pt", "Pt", "Pt", "Pt", "Pt", "Pt", "Pt", "Pt", "Pt", "Pt", "Pt", "Pt", "Pt", "Pt", "Pt", "Pt", "Pt", "Pt", "Pt", "Pt", "Pt", "Pt", "Pt", "Pt", "Pt", "Pt", "Pt", "Pt", "Pt", "Pt", "Pt", "Pt", "Pt", "Pt", "Pt", "Pt", "Pt", "Pt", "Pt", "Pt", "Pt", "Pt", "Pt", "Pt", "Pt", "Pt", "Pt", "Pt"], "cell": [[7.8796, 0.0, 0.0], [0.0, 8.809661, 0.0], [1.9699, 1.321449, 20.163874]], "positions": [[4.416284, 8.931944, 15.581905], [6.393879, 2.073463, 16.792657], [4.420712, 3.830452, 17.42017], [4.422014, 9.967103, 18.410831], [6.385815, 2.987105, 19.310821], [0.48544, 7.860066, 0.029431], [2.451345, 0.824283, 0.903848], [4.407263, 2.662228, 1.781076], [4.419756, 8.841752, 2.809627], [2.449774, 1.801802, 3.471171], [2.448861, 7.994651, 4.645934], [2.446626, 1.637591, 14.343093], [4.419606, 3.383024, 13.764828], [2.447386, 5.120098, 12.741794], [2.447847, 2.538945, 11.837432], [4.409255, 4.296949, 10.997113], [8.361374, 1.667292, 10.067904], [2.448111, 3.423031, 9.19209], [4.402311, 5.170228, 8.354299], [4.392161, 2.591998, 7.391403], [2.448851, 4.314287, 6.424008], [2.447075, 1.667419, 5.88667], [6.387815, 4.525548, 15.578055], [8.360747, 6.478492, 16.799767], [6.391899, 8.239092, 17.428124], [6.390093, 5.56195, 18.408769], [8.361607, 7.396353, 19.315692], [2.45155, 3.448385, 0.016876], [4.413551, 5.230831, 0.886757], [6.390807, 7.079815, 1.781141], [6.390563, 4.433459, 2.749741], [4.426026, 6.192392, 3.387427], [4.410864, 3.511341, 4.626497], [4.41304, 6.045082, 14.346936], [6.385055, 7.789639, 13.741376], [4.418515, 9.537246, 12.726325], [4.41615, 6.953428, 11.842629], [6.387388, 8.711104, 10.965653], [2.448328, 6.064021, 10.10495], [4.411874, 7.834315, 9.208647], [6.387922, 0.790982, 8.328096], [6.388265, 6.960137, 7.488316], [4.415828, 8.74978, 6.472419], [4.408185, 6.097255, 5.858085], [8.357911, 8.917317, 15.570615], [2.449976, 2.070803, 16.796128], [8.360516, 3.830051, 17.427434], [8.36029, 9.967636, 18.412868], [2.457223, 2.987306, 19.31146], [4.417836, 7.860385, 0.029914], [6.391415, 0.827233, 0.884962], [0.493562, 2.662099, 1.781004], [0.480404, 8.84172, 2.808852], [6.389675, 1.802791, 3.365576], [6.388465, 7.881124, 4.656057], [6.387546, 1.630275, 14.340074], [8.35478, 3.384397, 13.764245], [6.387027, 5.124867, 12.741072], [6.387935, 2.544058, 11.835217], [8.365532, 4.297302, 10.996995], [4.414675, 1.667533, 10.068457], [6.387685, 3.434793, 9.222953], [8.373243, 5.170684, 8.355055], [8.384687, 2.592643, 7.392854], [6.388333, 4.323731, 6.48134], [6.389541, 1.677213, 5.823963], [2.445533, 4.521209, 15.580273], [4.423619, 6.480855, 16.799529], [2.450163, 8.237403, 17.428553], [2.452488, 5.562192, 18.408047], [4.421842, 7.396561, 19.314999], [6.391258, 3.450351, 0.01005], [0.490329, 5.23065, 0.886857], [2.450909, 7.077399, 1.795944], [2.450538, 4.418626, 2.797177], [0.475227, 6.192656, 3.387959], [0.487668, 3.510755, 4.62678], [8.360182, 6.04738, 14.345619], [2.449416, 7.794198, 13.748843], [8.35628, 9.537136, 12.724595], [8.358836, 6.953705, 11.841302], [2.448027, 8.711578, 10.982556], [6.387229, 6.056991, 10.111271], [8.363975, 7.834136, 9.208513], [2.449064, 0.802469, 8.312019], [2.448426, 7.026199, 7.457112], [8.360793, 8.748132, 6.473304], [8.368747, 6.096597, 5.858384]]}, "relaxed_by_dft_angstrom": {"symbols": ["Pt", "Pt", "Pt", "Pt", "Pt", "Pt", "Pt", "Pt", "Pt", "Pt", "Pt", "Pt", "Pt", "Pt", "Pt", "Pt", "Pt", "Pt", "Pt", "Pt", "Pt", "Zn", "Pt", "Pt", "Pt", "Pt", "Pt", "Pt", "Pt", "Pt", "Pt", "Pt", "Pt", "Pt", "Pt", "Pt", "Pt", "Pt", "Pt", "Pt", "Pt", "Pt", "Pt", "Pt", "Pt", "Pt", "Pt", "Pt", "Pt", "Pt", "Pt", "Pt", "Pt", "Pt", "Pt", "Pt", "Pt", "Pt", "Pt", "Pt", "Pt", "Pt", "Pt", "Pt", "Pt", "Pt", "Pt", "Pt", "Pt", "Pt", "Pt", "Pt", "Pt", "Pt", "Pt", "Pt", "Pt", "Pt", "Pt", "Pt", "Pt", "Pt", "Pt", "Pt", "Pt", "Pt", "Pt", "Pt"], "cell": [[7.8796, 0.0, 0.0], [0.0, 8.809661, 0.0], [1.9699, 1.321449, 20.163874]], "positions": [[4.42068, 8.921136, 15.568161], [6.390738, 2.063246, 16.796789], [4.422619, 3.820157, 17.420664], [4.420929, 9.956614, 18.404919], [6.379453, 2.982113, 19.313359], [0.483833, 7.855393, 0.019832], [2.450832, 0.820634, 0.905575], [4.411589, 2.657245, 1.787813], [4.40283, 8.833806, 2.798068], [2.450411, 1.813809, 3.485756], [2.449235, 8.018432, 4.653074], [2.445735, 1.636301, 14.348652], [4.417408, 3.382691, 13.774077], [2.448803, 5.118353, 12.753269], [2.448457, 2.541918, 11.838592], [4.404433, 4.301687, 11.005115], [8.364845, 1.674237, 10.064809], [2.448346, 3.43114, 9.189189], [4.400157, 5.168295, 8.358334], [4.379952, 2.595191, 7.384762], [2.448941, 4.317438, 6.406644], [2.448061, 1.670526, 5.893237], [6.390657, 4.522556, 15.574982], [8.362512, 6.463518, 16.806452], [6.3917, 8.226369, 17.419149], [6.38902, 5.555872, 18.410856], [8.359902, 7.38982, 19.318342], [2.451074, 3.443059, 0.018247], [4.412859, 5.229051, 0.890626], [6.390035, 7.080554, 1.775276], [6.39071, 4.414915, 2.747875], [4.439367, 6.187132, 3.394906], [4.416827, 3.515001, 4.621422], [4.41713, 6.048885, 14.349262], [6.385323, 7.792787, 13.732581], [4.417734, 9.543049, 12.72431], [4.414076, 6.958701, 11.84072], [6.387241, 8.717192, 10.962521], [2.448659, 6.065613, 10.107122], [4.410222, 7.838956, 9.203854], [6.388065, 0.798706, 8.32864], [6.388355, 6.963847, 7.490128], [4.417049, 8.755424, 6.467934], [4.410894, 6.107414, 5.869365], [8.356066, 8.895391, 15.551526], [2.451294, 2.068243, 16.800872], [8.357359, 3.817078, 17.43221], [8.360268, 9.957295, 18.40207], [2.461317, 2.983329, 19.315272], [4.417465, 7.855367, 0.019858], [6.390208, 0.82527, 0.879001], [0.48938, 2.65767, 1.788307], [0.497636, 8.834297, 2.797562], [6.389747, 1.76633, 3.374475], [6.389368, 7.924089, 4.637632], [6.389941, 1.633577, 14.339545], [8.358451, 3.385595, 13.772508], [6.387075, 5.124524, 12.741882], [6.387303, 2.546755, 11.830659], [8.371175, 4.302202, 11.005235], [4.411048, 1.674041, 10.064536], [6.387948, 3.439788, 9.228913], [8.37613, 5.16842, 8.358782], [8.396642, 2.595246, 7.385536], [6.388126, 4.333164, 6.492358], [6.388819, 1.704567, 5.839862], [2.446703, 4.537024, 15.592379], [4.419573, 6.469186, 16.804925], [2.448702, 8.230855, 17.419057], [2.452505, 5.556367, 18.413549], [4.421131, 7.391253, 19.318438], [6.389978, 3.441745, 0.009463], [0.488637, 5.229419, 0.890394], [2.450779, 7.073466, 1.802351], [2.44999, 4.424359, 2.7871], [0.461424, 6.188719, 3.395046], [0.482587, 3.51432, 4.621634], [8.358765, 6.050101, 14.346732], [2.451372, 7.793608, 13.747703], [8.357934, 9.542592, 12.72145], [8.36163, 6.958826, 11.83948], [2.448582, 8.71876, 10.978799], [6.387448, 6.061715, 10.113997], [8.365901, 7.838927, 9.204351], [2.448434, 0.803826, 8.301213], [2.448428, 7.022546, 7.457015], [8.360097, 8.754821, 6.468614], [8.365553, 6.106036, 5.86961]]}}, {"cell": "Σ5(210) tilt boundary with one Zn", "site": "in place of one Pt, 0.0 Å from site 8, 12 neighbours at 2.65–2.88 Å and the next at 3.89", "energy_from_the_grain_eV": 0.002, "k_mesh": [4, 4, 2], "energy_eV": -1094019.296719714, "stress_GPa": [[5.4369, 0.0033, 0.0031], [0.0033, 3.9984, -0.2338], [0.0031, -0.2338, -1.0034]], "total_site_moment_bohr_magnetons": 0.0, "start_made_by": "relaxation in the learned potential PET-OMat", "start_angstrom": {"symbols": ["Pt", "Pt", "Pt", "Pt", "Pt", "Pt", "Pt", "Pt", "Pt", "Pt", "Pt", "Pt", "Pt", "Pt", "Zn", "Pt", "Pt", "Pt", "Pt", "Pt", "Pt", "Pt", "Pt", "Pt", "Pt", "Pt", "Pt", "Pt", "Pt", "Pt", "Pt", "Pt", "Pt", "Pt", "Pt", "Pt", "Pt", "Pt", "Pt", "Pt", "Pt", "Pt", "Pt", "Pt", "Pt", "Pt", "Pt", "Pt", "Pt", "Pt", "Pt", "Pt", "Pt", "Pt", "Pt", "Pt", "Pt", "Pt", "Pt", "Pt", "Pt", "Pt", "Pt", "Pt", "Pt", "Pt", "Pt", "Pt", "Pt", "Pt", "Pt", "Pt", "Pt", "Pt", "Pt", "Pt", "Pt", "Pt", "Pt", "Pt", "Pt", "Pt", "Pt", "Pt", "Pt", "Pt", "Pt", "Pt"], "cell": [[7.8796, 0.0, 0.0], [0.0, 8.809661, 0.0], [1.9699, 1.321449, 20.163874]], "positions": [[4.413032, 8.902556, 15.5491], [6.393819, 2.019977, 16.792432], [4.423982, 3.763352, 17.414011], [4.425237, 9.882871, 18.395546], [6.394612, 2.901905, 19.307895], [0.484203, 7.757765, 0.009237], [2.457166, 0.716202, 0.875561], [4.424271, 2.54822, 1.787355], [4.424287, 8.679267, 2.778192], [2.453407, 1.617466, 3.383275], [2.448673, 7.885215, 4.635509], [2.445176, 1.667323, 14.327493], [4.412236, 3.422597, 13.742673], [2.445948, 5.124201, 12.728219], [2.444569, 2.618526, 11.827216], [4.404125, 4.36758, 11.002839], [8.372097, 1.760826, 10.12517], [2.445889, 3.512824, 9.25231], [4.411182, 5.295069, 8.374512], [4.40911, 2.722314, 7.47893], [2.444437, 4.474812, 6.46133], [2.445585, 1.83118, 5.848906], [6.389101, 4.574963, 15.603334], [8.361263, 6.416099, 16.795355], [6.393158, 8.171554, 17.411577], [6.393182, 5.486847, 18.412554], [8.367344, 7.306963, 19.3105], [2.454287, 3.352815, 0.01603], [4.424476, 5.124803, 0.883436], [6.393943, 6.95234, 1.786787], [6.393392, 4.274981, 2.782078], [4.423565, 6.028622, 3.392686], [4.419666, 3.482595, 4.63327], [4.399291, 6.077369, 14.332044], [6.385701, 7.816002, 13.726555], [4.396923, 9.61207, 12.726957], [4.400108, 7.020894, 11.839322], [6.38499, 8.804969, 10.983155], [2.445771, 6.144665, 10.104976], [4.404507, 7.946509, 9.216836], [6.384909, 0.888995, 8.341851], [6.385337, 7.13009, 7.464106], [4.416004, 8.881071, 6.449045], [4.415104, 6.217989, 5.862946], [8.360243, 8.901179, 15.548594], [2.455806, 2.019204, 16.802663], [8.362558, 3.762044, 17.416017], [8.362052, 9.883274, 18.39484], [2.454218, 2.901618, 19.311683], [4.424445, 7.755444, 0.010988], [6.391913, 0.716468, 0.877218], [0.48358, 2.544407, 1.780978], [0.482258, 8.678113, 2.777316], [6.395246, 1.618651, 3.387433], [6.387868, 7.873646, 4.634551], [6.385256, 1.666027, 14.339323], [8.35881, 3.423185, 13.744783], [6.385894, 5.185346, 12.730236], [6.386071, 2.615097, 11.857716], [8.367117, 4.367943, 11.002775], [4.398696, 1.761881, 10.126295], [6.385397, 3.523581, 9.244404], [8.359957, 5.294817, 8.373903], [8.361653, 2.721339, 7.478736], [6.386221, 4.472583, 6.49445], [6.384665, 1.835815, 5.854633], [2.446596, 4.483679, 15.549337], [4.427081, 6.418148, 16.795381], [2.452338, 8.163627, 17.405914], [2.454107, 5.480308, 18.400649], [4.420947, 7.30699, 19.310962], [6.394175, 3.353172, 0.015868], [0.484596, 5.124146, 0.883838], [2.453408, 6.953092, 1.786864], [2.452961, 4.274544, 2.78246], [0.485036, 6.026917, 3.393163], [0.477268, 3.477321, 4.629835], [8.372239, 6.079393, 14.331518], [2.446815, 7.845194, 13.745758], [8.374433, 9.611341, 12.726728], [8.371336, 7.021043, 11.838552], [2.446018, 8.81473, 10.991841], [6.385461, 6.186128, 10.096495], [8.36589, 7.946495, 9.216413], [2.445887, 0.896156, 8.350986], [2.445604, 7.129902, 7.461125], [8.3552, 8.881442, 6.448646], [8.354317, 6.218824, 5.862285]]}, "relaxed_by_dft_angstrom": {"symbols": ["Pt", "Pt", "Pt", "Pt", "Pt", "Pt", "Pt", "Pt", "Pt", "Pt", "Pt", "Pt", "Pt", "Pt", "Zn", "Pt", "Pt", "Pt", "Pt", "Pt", "Pt", "Pt", "Pt", "Pt", "Pt", "Pt", "Pt", "Pt", "Pt", "Pt", "Pt", "Pt", "Pt", "Pt", "Pt", "Pt", "Pt", "Pt", "Pt", "Pt", "Pt", "Pt", "Pt", "Pt", "Pt", "Pt", "Pt", "Pt", "Pt", "Pt", "Pt", "Pt", "Pt", "Pt", "Pt", "Pt", "Pt", "Pt", "Pt", "Pt", "Pt", "Pt", "Pt", "Pt", "Pt", "Pt", "Pt", "Pt", "Pt", "Pt", "Pt", "Pt", "Pt", "Pt", "Pt", "Pt", "Pt", "Pt", "Pt", "Pt", "Pt", "Pt", "Pt", "Pt", "Pt", "Pt", "Pt", "Pt"], "cell": [[7.8796, 0.0, 0.0], [0.0, 8.809661, 0.0], [1.9699, 1.321449, 20.163874]], "positions": [[4.407039, 8.88915, 15.533946], [6.394156, 2.040008, 16.787556], [4.418425, 3.765033, 17.41749], [4.423883, 9.883675, 18.38283], [6.393156, 2.90254, 19.308398], [0.48374, 7.757329, 0.002378], [2.455563, 0.718286, 0.871669], [4.424097, 2.551586, 1.789556], [4.422879, 8.684183, 2.770788], [2.452524, 1.624606, 3.380746], [2.450172, 7.889406, 4.628291], [2.447105, 1.68151, 14.316877], [4.43267, 3.419459, 13.749515], [2.446632, 5.106139, 12.735303], [2.446298, 2.619832, 11.830381], [4.400941, 4.359737, 11.017858], [8.371669, 1.761238, 10.130272], [2.445452, 3.499759, 9.267284], [4.406938, 5.291505, 8.389973], [4.409281, 2.714458, 7.482845], [2.444587, 4.462903, 6.475508], [2.447033, 1.822284, 5.84757], [6.389003, 4.61435, 15.619929], [8.354033, 6.419593, 16.798187], [6.391639, 8.183648, 17.397503], [6.392366, 5.488694, 18.417582], [8.364952, 7.308791, 19.309384], [2.452518, 3.355241, 0.017641], [4.423451, 5.128023, 0.88717], [6.392744, 6.953953, 1.782683], [6.392029, 4.276551, 2.786261], [4.423074, 6.04039, 3.395947], [4.422914, 3.499485, 4.640865], [4.386974, 6.077498, 14.330854], [6.386852, 7.806683, 13.713858], [4.392578, 9.61813, 12.722298], [4.396717, 7.02299, 11.832126], [6.385834, 8.804422, 10.978593], [2.445592, 6.14054, 10.114937], [4.400344, 7.949221, 9.209582], [6.386199, 0.886381, 8.337782], [6.386217, 7.121893, 7.465718], [4.419699, 8.870188, 6.436512], [4.410862, 6.204036, 5.871747], [8.369517, 8.889003, 15.533443], [2.452193, 2.020114, 16.792787], [8.36524, 3.765913, 17.418004], [8.361736, 9.884029, 18.385061], [2.453106, 2.899445, 19.308893], [4.422794, 7.756771, 0.000522], [6.39105, 0.717565, 0.874571], [0.482567, 2.54538, 1.782121], [0.482767, 8.680702, 2.770395], [6.394686, 1.617741, 3.386908], [6.38909, 7.862371, 4.628997], [6.386244, 1.638937, 14.34102], [8.340941, 3.419296, 13.749768], [6.386394, 5.194233, 12.73739], [6.386001, 2.617557, 11.864178], [8.370321, 4.360029, 11.018298], [4.400162, 1.761157, 10.12948], [6.385928, 3.523204, 9.251137], [8.364323, 5.291453, 8.388783], [8.362831, 2.71356, 7.482475], [6.387501, 4.466842, 6.513482], [6.384823, 1.836172, 5.854463], [2.448843, 4.480895, 15.547997], [4.430869, 6.419635, 16.797861], [2.451297, 8.162458, 17.399252], [2.452894, 5.482186, 18.401873], [4.420533, 7.308379, 19.308845], [6.39384, 3.354661, 0.017715], [0.483058, 5.126556, 0.887471], [2.453542, 6.953958, 1.782297], [2.452758, 4.279079, 2.786572], [0.483684, 6.036, 3.395595], [0.476103, 3.488374, 4.635043], [8.386683, 6.077279, 14.330914], [2.447051, 7.849729, 13.732515], [8.380298, 9.618504, 12.722685], [8.37538, 7.023428, 11.832447], [2.44614, 8.823404, 10.986496], [6.386326, 6.187434, 10.100393], [8.371393, 7.949596, 9.209395], [2.445853, 0.89632, 8.347059], [2.445815, 7.128729, 7.463113], [8.353083, 8.870983, 6.435372], [8.360217, 6.20512, 5.869985]]}}, {"cell": "Σ5(210) tilt boundary with one Zn", "site": "interstitial, 10 neighbours at 2.45–3.02 Å and the next at 3.48", "energy_from_the_grain_eV": 0.384, "k_mesh": [4, 4, 2], "energy_eV": -1106555.644593105, "stress_GPa": [[3.0733, 0.0042, -0.0041], [0.0042, 1.4673, 0.052], [-0.0041, 0.052, -3.5075]], "total_site_moment_bohr_magnetons": 0.0, "start_made_by": "relaxation in the learned potential PET-OMat", "start_angstrom": {"symbols": ["Pt", "Pt", "Pt", "Pt", "Pt", "Pt", "Pt", "Pt", "Pt", "Pt", "Pt", "Pt", "Pt", "Pt", "Pt", "Pt", "Pt", "Pt", "Pt", "Pt", "Pt", "Pt", "Pt", "Pt", "Pt", "Pt", "Pt", "Pt", "Pt", "Pt", "Pt", "Pt", "Pt", "Pt", "Pt", "Pt", "Pt", "Pt", "Pt", "Pt", "Pt", "Pt", "Pt", "Pt", "Pt", "Pt", "Pt", "Pt", "Pt", "Pt", "Pt", "Pt", "Pt", "Pt", "Pt", "Pt", "Pt", "Pt", "Pt", "Pt", "Pt", "Pt", "Pt", "Pt", "Pt", "Pt", "Pt", "Pt", "Pt", "Pt", "Pt", "Pt", "Pt", "Pt", "Pt", "Pt", "Pt", "Pt", "Pt", "Pt", "Pt", "Pt", "Pt", "Pt", "Pt", "Pt", "Pt", "Pt", "Zn"], "cell": [[7.8796, 0.0, 0.0], [0.0, 8.809661, 0.0], [1.9699, 1.321449, 20.163874]], "positions": [[4.433252, 8.942209, 15.642061], [6.388052, 2.026294, 16.815788], [4.48787, 3.923939, 17.374472], [4.408613, 10.067209, 18.478404], [6.38831, 3.047637, 19.306461], [0.479404, 7.870993, 0.080676], [2.476634, 0.837054, 0.931448], [4.418045, 2.68015, 1.812877], [4.417535, 8.825885, 2.836842], [2.431828, 1.773524, 3.405184], [2.449933, 7.878952, 4.628994], [2.445634, 1.582053, 14.396477], [4.366857, 3.331834, 13.66569], [2.447617, 5.112844, 12.666766], [2.447531, 2.502707, 11.838953], [4.41868, 4.273975, 10.944067], [8.360006, 1.649464, 10.091902], [2.448279, 3.42356, 9.204025], [4.421257, 5.208113, 8.338992], [4.41964, 2.634686, 7.45693], [2.449338, 4.373881, 6.467767], [2.452194, 1.714619, 5.866], [6.38784, 4.141172, 15.320292], [8.698061, 6.513158, 16.809165], [6.388065, 8.323389, 17.634611], [6.389395, 5.64011, 18.374963], [8.376443, 7.413444, 19.328513], [2.468259, 3.449554, 0.045341], [4.419147, 5.238646, 0.882437], [6.387755, 7.069413, 1.804175], [6.386863, 4.413849, 2.802165], [4.418855, 6.153769, 3.382854], [4.417195, 3.473882, 4.641267], [4.390738, 6.015194, 14.311091], [6.385866, 7.780554, 13.560722], [4.391761, 9.490563, 12.72467], [4.40212, 6.9161, 11.789308], [6.387207, 8.696489, 10.933073], [2.448573, 6.059761, 10.053779], [4.417279, 7.840218, 9.182273], [6.388306, 0.803908, 8.339075], [6.387631, 7.046353, 7.432883], [4.419137, 8.779549, 6.44854], [4.416786, 6.11652, 5.846781], [8.336002, 8.933039, 15.636717], [2.451766, 2.221404, 16.817291], [8.290017, 3.920257, 17.3756], [8.368263, 10.067821, 18.476888], [2.449718, 2.967673, 19.369986], [4.418304, 7.884016, 0.090751], [6.361169, 0.836168, 0.928698], [0.479313, 2.669159, 1.797904], [0.479365, 8.816598, 2.814667], [6.404529, 1.772037, 3.399862], [6.386536, 7.880217, 4.627017], [6.387221, 1.561276, 14.330407], [8.407962, 3.333291, 13.665909], [6.387348, 5.099515, 12.676897], [6.38741, 2.503974, 11.833973], [8.356587, 4.2739, 10.945511], [4.415287, 1.649147, 10.092095], [6.38785, 3.422931, 9.206514], [8.355229, 5.206059, 8.342931], [8.356945, 2.634167, 7.454459], [6.387675, 4.376755, 6.463182], [6.385451, 1.719975, 5.859672], [2.445647, 4.502568, 15.497161], [4.076255, 6.516251, 16.806838], [2.446424, 8.460396, 17.497757], [2.44892, 5.475386, 18.551267], [4.400605, 7.412593, 19.327656], [6.370679, 3.448984, 0.045336], [0.479634, 5.236465, 0.909072], [2.449172, 7.068924, 1.804701], [2.450118, 4.414321, 2.802874], [0.477933, 6.160987, 3.392326], [0.47867, 3.48691, 4.643966], [8.383576, 6.018274, 14.31113], [2.448853, 7.76972, 13.743053], [8.382146, 9.490246, 12.723961], [8.372988, 6.916094, 11.789041], [2.447588, 8.683864, 10.961036], [6.387489, 6.060999, 10.065222], [8.35865, 7.839653, 9.182424], [2.447934, 0.803327, 8.34976], [2.449492, 7.048202, 7.434909], [8.357558, 8.782599, 6.449252], [8.361229, 6.119954, 5.854995], [6.38753, 6.67948, 15.806101]]}, "relaxed_by_dft_angstrom": {"symbols": ["Pt", "Pt", "Pt", "Pt", "Pt", "Pt", "Pt", "Pt", "Pt", "Pt", "Pt", "Pt", "Pt", "Pt", "Pt", "Pt", "Pt", "Pt", "Pt", "Pt", "Pt", "Pt", "Pt", "Pt", "Pt", "Pt", "Pt", "Pt", "Pt", "Pt", "Pt", "Pt", "Pt", "Pt", "Pt", "Pt", "Pt", "Pt", "Pt", "Pt", "Pt", "Pt", "Pt", "Pt", "Pt", "Pt", "Pt", "Pt", "Pt", "Pt", "Pt", "Pt", "Pt", "Pt", "Pt", "Pt", "Pt", "Pt", "Pt", "Pt", "Pt", "Pt", "Pt", "Pt", "Pt", "Pt", "Pt", "Pt", "Pt", "Pt", "Pt", "Pt", "Pt", "Pt", "Pt", "Pt", "Pt", "Pt", "Pt", "Pt", "Pt", "Pt", "Pt", "Pt", "Pt", "Pt", "Pt", "Pt", "Zn"], "cell": [[7.8796, 0.0, 0.0], [0.0, 8.809661, 0.0], [1.9699, 1.321449, 20.163874]], "positions": [[4.413587, 8.991417, 15.671248], [6.388483, 2.012279, 16.809099], [4.478317, 3.873966, 17.378884], [4.409514, 10.045513, 18.478414], [6.387518, 3.032961, 19.308482], [0.478857, 7.869287, 0.078558], [2.472484, 0.836451, 0.931654], [4.418322, 2.68065, 1.809722], [4.416118, 8.829024, 2.825844], [2.43273, 1.781973, 3.404642], [2.449846, 7.883466, 4.623031], [2.446991, 1.602879, 14.384366], [4.374176, 3.341443, 13.684939], [2.448388, 5.109313, 12.687006], [2.448179, 2.512983, 11.838892], [4.415656, 4.278696, 10.952992], [8.362899, 1.653053, 10.092303], [2.447794, 3.428109, 9.19728], [4.420916, 5.211635, 8.343006], [4.420997, 2.636013, 7.453548], [2.447622, 4.367236, 6.461225], [2.452055, 1.71039, 5.86713], [6.387225, 4.190686, 15.339284], [8.658263, 6.491044, 16.818122], [6.387735, 8.302316, 17.6301], [6.388136, 5.615877, 18.353843], [8.375772, 7.403879, 19.331456], [2.469179, 3.443685, 0.036526], [4.418478, 5.234776, 0.877918], [6.38902, 7.069658, 1.799533], [6.38486, 4.416348, 2.789476], [4.420615, 6.159858, 3.385363], [4.417797, 3.483905, 4.635425], [4.39715, 6.029133, 14.313294], [6.387921, 7.784969, 13.537699], [4.389592, 9.492903, 12.73146], [4.390563, 6.922301, 11.784715], [6.387664, 8.701202, 10.932729], [2.447542, 6.058568, 10.056712], [4.416011, 7.843437, 9.178847], [6.387861, 0.807346, 8.341888], [6.386523, 7.045801, 7.431831], [4.420787, 8.775701, 6.442448], [4.415309, 6.112037, 5.853269], [8.360891, 8.988505, 15.669626], [2.447289, 2.179933, 16.819035], [8.297214, 3.873365, 17.378493], [8.366936, 10.045265, 18.478359], [2.449291, 2.963399, 19.369423], [4.418159, 7.877477, 0.08045], [6.36465, 0.836498, 0.929253], [0.478988, 2.674299, 1.795398], [0.481114, 8.819378, 2.813159], [6.403858, 1.776606, 3.400933], [6.387177, 7.884835, 4.618573], [6.38773, 1.565796, 14.323583], [8.400625, 3.341876, 13.683762], [6.386941, 5.100891, 12.684581], [6.387224, 2.509671, 11.829586], [8.359385, 4.277961, 10.954134], [4.412787, 1.653522, 10.092799], [6.388251, 3.428892, 9.206498], [8.354649, 5.208703, 8.344381], [8.355392, 2.632821, 7.450332], [6.388988, 4.372262, 6.461031], [6.384574, 1.717853, 5.862746], [2.448522, 4.525245, 15.532668], [4.117264, 6.491966, 16.81813], [2.448059, 8.404102, 17.506371], [2.448095, 5.462453, 18.530486], [4.40086, 7.404119, 19.331683], [6.367408, 3.44278, 0.036537], [0.478766, 5.236137, 0.899966], [2.447998, 7.068018, 1.801152], [2.452559, 4.419085, 2.789118], [0.476526, 6.159668, 3.393052], [0.480123, 3.501673, 4.634022], [8.378548, 6.027917, 14.313049], [2.447514, 7.77606, 13.76036], [8.385232, 9.493117, 12.730599], [8.384592, 6.92164, 11.78462], [2.44773, 8.690975, 10.960546], [6.387964, 6.063643, 10.072991], [8.360027, 7.842938, 9.177625], [2.448594, 0.8082, 8.348382], [2.450061, 7.047956, 7.431823], [8.355791, 8.778786, 6.442305], [8.36107, 6.119666, 5.85994], [6.387957, 6.712635, 15.769766]]}}, {"cell": "clean Σ9(221) tilt boundary", "k_mesh": [4, 4, 2], "energy_eV": -1203525.8249037806, "stress_GPa": [[3.3946, -0.0, -0.0], [-0.0, 2.3259, 0.1208], [-0.0, 0.1208, -1.2792]], "total_site_moment_bohr_magnetons": 0.0, "start_made_by": "relaxation in the learned potential PET-OMat", "start_angstrom": {"symbols": ["Pt", "Pt", "Pt", "Pt", "Pt", "Pt", "Pt", "Pt", "Pt", "Pt", "Pt", "Pt", "Pt", "Pt", "Pt", "Pt", "Pt", "Pt", "Pt", "Pt", "Pt", "Pt", "Pt", "Pt", "Pt", "Pt", "Pt", "Pt", "Pt", "Pt", "Pt", "Pt", "Pt", "Pt", "Pt", "Pt", "Pt", "Pt", "Pt", "Pt", "Pt", "Pt", "Pt", "Pt", "Pt", "Pt", "Pt", "Pt", "Pt", "Pt", "Pt", "Pt", "Pt", "Pt", "Pt", "Pt", "Pt", "Pt", "Pt", "Pt", "Pt", "Pt", "Pt", "Pt", "Pt", "Pt", "Pt", "Pt", "Pt", "Pt", "Pt", "Pt", "Pt", "Pt", "Pt", "Pt", "Pt", "Pt", "Pt", "Pt", "Pt", "Pt", "Pt", "Pt", "Pt", "Pt", "Pt", "Pt", "Pt", "Pt", "Pt", "Pt", "Pt", "Pt", "Pt", "Pt"], "cell": [[8.357578, -0.0, -0.0], [-0.0, 8.357578, -0.0], [0.0, -0.835758, 21.700238]], "positions": [[0.687233, 4.968288, 16.364785], [2.080163, 0.817056, 17.518938], [0.687233, 3.093377, 18.173391], [2.080163, 5.440417, 18.677649], [0.687233, -0.65236, 19.332204], [2.080163, 1.646918, 20.132494], [0.687233, 4.044079, 20.742742], [2.080163, 6.387118, 21.317211], [0.687233, 1.113119, 0.409642], [2.080163, 3.456158, 0.984111], [0.687233, 5.853319, 1.594359], [2.080163, 8.152597, 2.394649], [0.687233, 2.059821, 3.049204], [2.080163, 4.40686, 3.553462], [0.687233, 6.683182, 4.207915], [2.080163, 2.531949, 5.362068], [2.080163, 7.262632, 15.732146], [0.687233, 1.244306, 15.19602], [2.080163, 3.504013, 14.542173], [0.687233, 5.818249, 13.769785], [2.080163, -0.184557, 13.14174], [0.687233, 2.145994, 12.554243], [2.080163, 4.441418, 11.825982], [0.687233, 6.758152, 11.163267], [2.080163, 0.742085, 10.563586], [0.687233, 3.058819, 9.900871], [2.080163, 5.354244, 9.17261], [0.687233, 7.684794, 8.585113], [2.080163, 1.681988, 7.957068], [0.687233, 3.996224, 7.18468], [2.080163, 6.255931, 6.530833], [0.687233, 0.237605, 5.994707], [3.473093, 4.968288, 16.364785], [4.866022, 0.817056, 17.518938], [3.473093, 3.093377, 18.173391], [4.866022, 5.440417, 18.677649], [3.473093, -0.65236, 19.332204], [4.866022, 1.646918, 20.132494], [3.473093, 4.044079, 20.742742], [4.866022, 6.387118, 21.317211], [3.473093, 1.113119, 0.409642], [4.866022, 3.456158, 0.984111], [3.473093, 5.853319, 1.594359], [4.866022, 8.152597, 2.394649], [3.473093, 2.059821, 3.049204], [4.866022, 4.40686, 3.553462], [3.473093, 6.683182, 4.207915], [4.866022, 2.531949, 5.362068], [4.866022, 7.262632, 15.732146], [3.473093, 1.244306, 15.19602], [4.866022, 3.504013, 14.542173], [3.473093, 5.818249, 13.769785], [4.866022, -0.184557, 13.14174], [3.473093, 2.145994, 12.554243], [4.866022, 4.441418, 11.825982], [3.473093, 6.758152, 11.163267], [4.866022, 0.742085, 10.563586], [3.473093, 3.058819, 9.900871], [4.866022, 5.354244, 9.17261], [3.473093, 7.684794, 8.585113], [4.866022, 1.681988, 7.957068], [3.473093, 3.996224, 7.18468], [4.866022, 6.255931, 6.530833], [3.473093, 0.237605, 5.994707], [6.258952, 4.968288, 16.364785], [7.651882, 0.817056, 17.518938], [6.258952, 3.093377, 18.173391], [7.651882, 5.440417, 18.677649], [6.258952, -0.65236, 19.332204], [7.651882, 1.646918, 20.132494], [6.258952, 4.044079, 20.742742], [7.651882, 6.387118, 21.317211], [6.258952, 1.113119, 0.409642], [7.651882, 3.456158, 0.984111], [6.258952, 5.853319, 1.594359], [7.651882, 8.152597, 2.394649], [6.258952, 2.059821, 3.049204], [7.651882, 4.40686, 3.553462], [6.258952, 6.683182, 4.207915], [7.651882, 2.531949, 5.362068], [7.651882, 7.262632, 15.732146], [6.258952, 1.244306, 15.19602], [7.651882, 3.504013, 14.542173], [6.258952, 5.818249, 13.769785], [7.651882, -0.184557, 13.14174], [6.258952, 2.145994, 12.554243], [7.651882, 4.441418, 11.825982], [6.258952, 6.758152, 11.163267], [7.651882, 0.742085, 10.563586], [6.258952, 3.058819, 9.900871], [7.651882, 5.354244, 9.17261], [6.258952, 7.684794, 8.585113], [7.651882, 1.681988, 7.957068], [6.258952, 3.996224, 7.18468], [7.651882, 6.255931, 6.530833], [6.258952, 0.237605, 5.994707]]}, "relaxed_by_dft_angstrom": {"symbols": ["Pt", "Pt", "Pt", "Pt", "Pt", "Pt", "Pt", "Pt", "Pt", "Pt", "Pt", "Pt", "Pt", "Pt", "Pt", "Pt", "Pt", "Pt", "Pt", "Pt", "Pt", "Pt", "Pt", "Pt", "Pt", "Pt", "Pt", "Pt", "Pt", "Pt", "Pt", "Pt", "Pt", "Pt", "Pt", "Pt", "Pt", "Pt", "Pt", "Pt", "Pt", "Pt", "Pt", "Pt", "Pt", "Pt", "Pt", "Pt", "Pt", "Pt", "Pt", "Pt", "Pt", "Pt", "Pt", "Pt", "Pt", "Pt", "Pt", "Pt", "Pt", "Pt", "Pt", "Pt", "Pt", "Pt", "Pt", "Pt", "Pt", "Pt", "Pt", "Pt", "Pt", "Pt", "Pt", "Pt", "Pt", "Pt", "Pt", "Pt", "Pt", "Pt", "Pt", "Pt", "Pt", "Pt", "Pt", "Pt", "Pt", "Pt", "Pt", "Pt", "Pt", "Pt", "Pt", "Pt"], "cell": [[8.357578, 0.0, 0.0], [0.0, 8.357578, 0.0], [0.0, -0.835758, 21.700238]], "positions": [[0.687233, 4.967512, 16.358728], [2.080163, 0.787674, 17.532526], [0.687233, 3.085748, 18.166855], [2.080163, 5.41784, 18.670108], [0.687233, -0.672473, 19.336219], [2.080163, 1.645806, 20.129926], [0.687233, 4.046754, 20.746951], [2.080163, 6.384783, 21.322869], [0.687233, 1.115454, 0.403984], [2.080163, 3.453483, 0.979902], [0.687233, 5.854431, 1.596927], [2.080163, 8.172711, 2.390634], [0.687233, 2.082397, 3.056745], [2.080163, 4.414489, 3.559998], [0.687233, 6.712563, 4.194327], [2.080163, 2.532725, 5.368125], [2.080163, 7.266, 15.711458], [0.687233, 1.245569, 15.215263], [2.080163, 3.506523, 14.548405], [0.687233, 5.819234, 13.757438], [2.080163, -0.182701, 13.127717], [0.687233, 2.153963, 12.572871], [2.080163, 4.440197, 11.824924], [0.687233, 6.74884, 11.146258], [2.080163, 0.751398, 10.580595], [0.687233, 3.06004, 9.901929], [2.080163, 5.346274, 9.153982], [0.687233, 7.682938, 8.599136], [2.080163, 1.681003, 7.969415], [0.687233, 3.993714, 7.178448], [2.080163, 6.254669, 6.51159], [0.687233, 0.234237, 6.015395], [3.473093, 4.967512, 16.358728], [4.866022, 0.787674, 17.532526], [3.473093, 3.085748, 18.166855], [4.866022, 5.41784, 18.670108], [3.473093, -0.672473, 19.336219], [4.866022, 1.645806, 20.129926], [3.473093, 4.046754, 20.746951], [4.866022, 6.384783, 21.322869], [3.473093, 1.115454, 0.403984], [4.866022, 3.453483, 0.979902], [3.473093, 5.854431, 1.596927], [4.866022, 8.172711, 2.390634], [3.473093, 2.082397, 3.056745], [4.866022, 4.414489, 3.559998], [3.473093, 6.712563, 4.194327], [4.866022, 2.532725, 5.368125], [4.866022, 7.266, 15.711458], [3.473093, 1.245569, 15.215263], [4.866022, 3.506523, 14.548405], [3.473093, 5.819234, 13.757438], [4.866022, -0.182701, 13.127717], [3.473093, 2.153963, 12.572871], [4.866022, 4.440197, 11.824924], [3.473093, 6.74884, 11.146258], [4.866022, 0.751398, 10.580595], [3.473093, 3.06004, 9.901929], [4.866022, 5.346274, 9.153982], [3.473093, 7.682938, 8.599136], [4.866022, 1.681003, 7.969415], [3.473093, 3.993714, 7.178448], [4.866022, 6.254669, 6.51159], [3.473093, 0.234237, 6.015395], [6.258952, 4.967512, 16.358728], [7.651882, 0.787674, 17.532526], [6.258952, 3.085748, 18.166855], [7.651882, 5.41784, 18.670108], [6.258952, -0.672473, 19.336219], [7.651882, 1.645806, 20.129926], [6.258952, 4.046754, 20.746951], [7.651882, 6.384783, 21.322869], [6.258952, 1.115454, 0.403984], [7.651882, 3.453483, 0.979902], [6.258952, 5.854431, 1.596927], [7.651882, 8.172711, 2.390634], [6.258952, 2.082397, 3.056745], [7.651882, 4.414489, 3.559998], [6.258952, 6.712563, 4.194327], [7.651882, 2.532725, 5.368125], [7.651882, 7.266, 15.711458], [6.258952, 1.245569, 15.215263], [7.651882, 3.506523, 14.548405], [6.258952, 5.819234, 13.757438], [7.651882, -0.182701, 13.127717], [6.258952, 2.153963, 12.572871], [7.651882, 4.440197, 11.824924], [6.258952, 6.74884, 11.146258], [7.651882, 0.751398, 10.580595], [6.258952, 3.06004, 9.901929], [7.651882, 5.346274, 9.153982], [6.258952, 7.682938, 8.599136], [7.651882, 1.681003, 7.969415], [6.258952, 3.993714, 7.178448], [7.651882, 6.254669, 6.51159], [6.258952, 0.234237, 6.015395]]}}, {"cell": "Σ9(221) tilt boundary with one Zn", "site": "in place of one Pt, 0.0 Å from site 8, with like sites only 2.78 Å apart, 12 neighbours at 2.65–2.82 Å and the next at 3.88", "energy_from_the_grain_eV": -0.097, "k_mesh": [4, 4, 2], "energy_eV": -1194316.3884690767, "stress_GPa": [[3.6971, -0.0, -0.0], [-0.0, 2.5335, 0.0749], [-0.0, 0.0749, -0.8808]], "total_site_moment_bohr_magnetons": 0.0, "start_made_by": "relaxation in the learned potential PET-OMat", "start_angstrom": {"symbols": ["Pt", "Pt", "Pt", "Pt", "Pt", "Pt", "Pt", "Pt", "Pt", "Pt", "Pt", "Pt", "Pt", "Pt", "Pt", "Pt", "Pt", "Pt", "Pt", "Pt", "Pt", "Pt", "Pt", "Pt", "Pt", "Pt", "Pt", "Pt", "Pt", "Pt", "Pt", "Pt", "Pt", "Pt", "Pt", "Pt", "Pt", "Pt", "Pt", "Pt", "Pt", "Pt", "Pt", "Pt", "Pt", "Pt", "Pt", "Pt", "Pt", "Pt", "Pt", "Pt", "Pt", "Pt", "Pt", "Pt", "Pt", "Pt", "Pt", "Pt", "Pt", "Pt", "Pt", "Pt", "Pt", "Pt", "Pt", "Pt", "Pt", "Pt", "Zn", "Pt", "Pt", "Pt", "Pt", "Pt", "Pt", "Pt", "Pt", "Pt", "Pt", "Pt", "Pt", "Pt", "Pt", "Pt", "Pt", "Pt", "Pt", "Pt", "Pt", "Pt", "Pt", "Pt", "Pt", "Pt"], "cell": [[8.357578, 0.0, 0.0], [0.0, 8.357578, 0.0], [0.0, -0.835758, 21.700238]], "positions": [[0.690104, 4.968619, 16.361696], [2.081107, 0.799114, 17.54224], [0.680827, 3.098464, 18.173362], [2.081107, 5.410153, 18.689827], [0.69911, -0.666459, 19.358303], [2.081107, 1.67815, 20.137059], [0.645099, 4.05736, 20.746757], [2.081107, 6.382394, 21.336591], [0.692644, 1.146194, 0.415387], [2.081107, 3.48271, 0.980388], [0.688075, 5.855305, 1.597479], [2.081107, 8.165761, 2.394232], [0.692437, 2.059878, 3.069504], [2.081107, 4.411088, 3.560858], [0.683429, 6.707629, 4.201113], [2.081107, 2.543959, 5.373992], [2.081107, 7.269543, 15.724064], [0.686335, 1.246108, 15.224518], [2.081107, 3.503307, 14.551428], [0.68879, 5.819746, 13.765588], [2.081107, -0.181491, 13.136709], [0.687694, 2.153445, 12.579029], [2.081107, 4.440815, 11.830639], [0.688076, 6.750017, 11.153284], [2.081107, 0.751992, 10.585779], [0.688044, 3.060995, 9.90677], [2.081107, 5.348243, 9.15971], [0.688219, 7.686492, 8.603525], [2.081107, 1.683342, 7.972113], [0.686911, 3.996498, 7.180971], [2.081107, 6.259938, 6.516901], [0.688017, 0.239498, 6.014794], [3.47211, 4.968619, 16.361696], [4.863533, 0.80507, 17.546522], [3.481387, 3.098464, 18.173362], [4.875633, 5.451395, 18.6791], [3.463105, -0.666459, 19.358303], [4.872902, 1.664651, 20.138852], [3.517115, 4.05736, 20.746757], [4.88245, 6.365476, 21.312764], [3.46957, 1.146194, 0.415387], [4.884562, 3.480996, 0.956241], [3.474139, 5.855305, 1.597479], [4.871438, 8.155538, 2.379054], [3.469777, 2.059878, 3.069504], [4.866592, 4.412785, 3.542111], [3.478786, 6.707629, 4.201113], [4.873402, 2.53754, 5.361849], [4.867054, 7.26821, 15.728505], [3.475879, 1.246108, 15.224518], [4.869833, 3.504908, 14.558651], [3.473425, 5.819746, 13.765588], [4.866371, -0.184972, 13.137619], [3.47452, 2.153445, 12.579029], [4.867259, 4.44049, 11.832928], [3.474138, 6.750017, 11.153284], [4.86635, 0.75324, 10.588226], [3.474171, 3.060995, 9.90677], [4.866903, 5.346598, 9.160271], [3.473996, 7.686492, 8.603525], [4.866704, 1.685134, 7.970684], [3.475303, 3.996498, 7.180971], [4.86709, 6.260718, 6.522925], [3.474197, 0.239498, 6.014794], [6.259896, 4.965245, 16.371646], [7.65626, 0.80507, 17.546522], [6.259896, 3.121129, 18.22292], [7.644159, 5.451395, 18.6791], [6.259896, -0.645031, 19.348557], [7.64689, 1.664651, 20.138852], [6.259896, 4.04797, 20.724727], [7.637342, 6.365476, 21.312764], [6.259896, 1.109579, 0.396358], [7.63523, 3.480996, 0.956241], [6.259896, 5.843899, 1.572642], [7.648354, 8.155538, 2.379054], [6.259896, 2.081162, 3.030103], [7.6532, 4.412785, 3.542111], [6.259896, 6.71658, 4.210597], [7.64639, 2.53754, 5.361849], [7.652738, 7.26821, 15.728505], [6.259896, 1.238886, 15.223579], [7.649959, 3.504908, 14.558651], [6.259896, 5.819124, 13.76837], [7.653422, -0.184972, 13.137619], [6.259896, 2.153082, 12.581171], [7.652533, 4.44049, 11.832928], [6.259896, 6.74976, 11.1542], [7.653442, 0.75324, 10.588226], [6.259896, 3.060374, 9.907762], [7.65289, 5.346598, 9.160271], [6.259896, 7.686456, 8.610612], [7.653088, 1.685134, 7.970684], [6.259896, 3.995483, 7.17913], [7.652702, 6.260718, 6.522925], [6.259896, 0.237587, 6.026048]]}, "relaxed_by_dft_angstrom": {"symbols": ["Pt", "Pt", "Pt", "Pt", "Pt", "Pt", "Pt", "Pt", "Pt", "Pt", "Pt", "Pt", "Pt", "Pt", "Pt", "Pt", "Pt", "Pt", "Pt", "Pt", "Pt", "Pt", "Pt", "Pt", "Pt", "Pt", "Pt", "Pt", "Pt", "Pt", "Pt", "Pt", "Pt", "Pt", "Pt", "Pt", "Pt", "Pt", "Pt", "Pt", "Pt", "Pt", "Pt", "Pt", "Pt", "Pt", "Pt", "Pt", "Pt", "Pt", "Pt", "Pt", "Pt", "Pt", "Pt", "Pt", "Pt", "Pt", "Pt", "Pt", "Pt", "Pt", "Pt", "Pt", "Pt", "Pt", "Pt", "Pt", "Pt", "Pt", "Zn", "Pt", "Pt", "Pt", "Pt", "Pt", "Pt", "Pt", "Pt", "Pt", "Pt", "Pt", "Pt", "Pt", "Pt", "Pt", "Pt", "Pt", "Pt", "Pt", "Pt", "Pt", "Pt", "Pt", "Pt", "Pt"], "cell": [[8.357578, 0.0, 0.0], [0.0, 8.357578, 0.0], [0.0, -0.835758, 21.700238]], "positions": [[0.686538, 4.963296, 16.369331], [2.081107, 0.798688, 17.536656], [0.687608, 3.095702, 18.180965], [2.081107, 5.410235, 18.699147], [0.696222, -0.66223, 19.355293], [2.081107, 1.671495, 20.136742], [0.643424, 4.055764, 20.748184], [2.081107, 6.386339, 21.335523], [0.693225, 1.152124, 0.419062], [2.081107, 3.498895, 0.977987], [0.687328, 5.862395, 1.597677], [2.081107, 8.156636, 2.390838], [0.694538, 2.048104, 3.064671], [2.081107, 4.409669, 3.555062], [0.682844, 6.703479, 4.207734], [2.081107, 2.546823, 5.369146], [2.081107, 7.260519, 15.729064], [0.688015, 1.240424, 15.220128], [2.081107, 3.502171, 14.552658], [0.687546, 5.816075, 13.770706], [2.081107, -0.183773, 13.140053], [0.687392, 2.151629, 12.576412], [2.081107, 4.440147, 11.832802], [0.68757, 6.751362, 11.157252], [2.081107, 0.750929, 10.583281], [0.68781, 3.062023, 9.905267], [2.081107, 5.350334, 9.164444], [0.688267, 7.688321, 8.60197], [2.081107, 1.686493, 7.969676], [0.68771, 3.999535, 7.178646], [2.081107, 6.264401, 6.521439], [0.687953, 0.244542, 6.011503], [3.475676, 4.963296, 16.369331], [4.865603, 0.819152, 17.540442], [3.474606, 3.095702, 18.180965], [4.871414, 5.449463, 18.69653], [3.465992, -0.66223, 19.355293], [4.874094, 1.667082, 20.144849], [3.51879, 4.055764, 20.748184], [4.884303, 6.364341, 21.309061], [3.468989, 1.152124, 0.419062], [4.885683, 3.490845, 0.952661], [3.474886, 5.862395, 1.597677], [4.873143, 8.145793, 2.373936], [3.467676, 2.048104, 3.064671], [4.860405, 4.40914, 3.53161], [3.479371, 6.703479, 4.207734], [4.875749, 2.540883, 5.35685], [4.866918, 7.265433, 15.735609], [3.474199, 1.240424, 15.220128], [4.870821, 3.502088, 14.562615], [3.474668, 5.816075, 13.770706], [4.866227, -0.186704, 13.140648], [3.474823, 2.151629, 12.576412], [4.867171, 4.439813, 11.83395], [3.474644, 6.751362, 11.157252], [4.867052, 0.752864, 10.584502], [3.474404, 3.062023, 9.905267], [4.866694, 5.349484, 9.162484], [3.473948, 7.688321, 8.60197], [4.86743, 1.688401, 7.965858], [3.474504, 3.999535, 7.178646], [4.866156, 6.264072, 6.526945], [3.474262, 0.244542, 6.011503], [6.259896, 4.974557, 16.383641], [7.654189, 0.819152, 17.540442], [6.259896, 3.121489, 18.226103], [7.648378, 5.449463, 18.69653], [6.259896, -0.640148, 19.347606], [7.645698, 1.667082, 20.144849], [6.259896, 4.04297, 20.711268], [7.635489, 6.364341, 21.309061], [6.259896, 1.111356, 0.398357], [7.634109, 3.490845, 0.952661], [6.259896, 5.837109, 1.558856], [7.646649, 8.145793, 2.373936], [6.259896, 2.073983, 3.022329], [7.659387, 4.40914, 3.53161], [6.259896, 6.698842, 4.215681], [7.644044, 2.540883, 5.35685], [7.652874, 7.265433, 15.735609], [6.259896, 1.235651, 15.217776], [7.648971, 3.502088, 14.562615], [6.259896, 5.814903, 13.772695], [7.653565, -0.186704, 13.140648], [6.259896, 2.151736, 12.579079], [7.652621, 4.439813, 11.83395], [6.259896, 6.751444, 11.157874], [7.65274, 0.752864, 10.584502], [6.259896, 3.062259, 9.905431], [7.653098, 5.349484, 9.162484], [6.259896, 7.68917, 8.605966], [7.652362, 1.688401, 7.965858], [6.259896, 4.000969, 7.177692], [7.653636, 6.264072, 6.526945], [6.259896, 0.239756, 6.016142]]}}, {"cell": "Σ9(221) tilt boundary with one Zn", "site": "in place of one Pt, 0.0 Å from site 5, with like sites only 2.76 Å apart, 12 neighbours at 2.73–2.86 Å and the next at 3.82", "energy_from_the_grain_eV": 0.024, "k_mesh": [4, 4, 2], "energy_eV": -1194316.266964412, "stress_GPa": [[3.6832, -0.0, -0.0], [-0.0, 2.4797, 0.1678], [-0.0, 0.1678, -0.8354]], "total_site_moment_bohr_magnetons": 0.0, "start_made_by": "relaxation in the learned potential PET-OMat", "start_angstrom": {"symbols": ["Pt", "Pt", "Pt", "Pt", "Pt", "Pt", "Pt", "Pt", "Pt", "Pt", "Pt", "Pt", "Pt", "Pt", "Pt", "Pt", "Pt", "Pt", "Pt", "Pt", "Pt", "Pt", "Pt", "Pt", "Pt", "Pt", "Pt", "Pt", "Pt", "Pt", "Pt", "Pt", "Pt", "Pt", "Pt", "Pt", "Pt", "Pt", "Pt", "Pt", "Zn", "Pt", "Pt", "Pt", "Pt", "Pt", "Pt", "Pt", "Pt", "Pt", "Pt", "Pt", "Pt", "Pt", "Pt", "Pt", "Pt", "Pt", "Pt", "Pt", "Pt", "Pt", "Pt", "Pt", "Pt", "Pt", "Pt", "Pt", "Pt", "Pt", "Pt", "Pt", "Pt", "Pt", "Pt", "Pt", "Pt", "Pt", "Pt", "Pt", "Pt", "Pt", "Pt", "Pt", "Pt", "Pt", "Pt", "Pt", "Pt", "Pt", "Pt", "Pt", "Pt", "Pt", "Pt", "Pt"], "cell": [[8.357578, 0.0, 0.0], [0.0, 8.357578, 0.0], [0.0, -0.835758, 21.700238]], "positions": [[0.688687, 4.981034, 16.367361], [2.083672, 0.8008, 17.546375], [0.683322, 3.093004, 18.163614], [2.078863, 5.420694, 18.690669], [0.689301, -0.673593, 19.34453], [2.096819, 1.635509, 20.145168], [0.683482, 4.005622, 20.763154], [2.085593, 6.389007, 21.336425], [0.737696, 1.107618, 0.403381], [2.09639, 3.425481, 0.980505], [0.685561, 5.868377, 1.596145], [2.096999, 8.190526, 2.37658], [0.689138, 2.071931, 3.062608], [2.07876, 4.416182, 3.556515], [0.677807, 6.692647, 4.205259], [2.080417, 2.535938, 5.370124], [2.08096, 7.276407, 15.723881], [0.687294, 1.255481, 15.222817], [2.082291, 3.514738, 14.55715], [0.688914, 5.827282, 13.763699], [2.080973, -0.175091, 13.135678], [0.688823, 2.161757, 12.578453], [2.081483, 4.447666, 11.830926], [0.688609, 6.75733, 11.152048], [2.081155, 0.759158, 10.584692], [0.688458, 3.067755, 9.906099], [2.081944, 5.354778, 9.15896], [0.689485, 7.6941, 8.601981], [2.08141, 1.689289, 7.970345], [0.688947, 4.005593, 7.183041], [2.083702, 6.265618, 6.514263], [0.689118, 0.241422, 6.00952], [3.474037, 4.979321, 16.372157], [4.864401, 0.8008, 17.546375], [3.474037, 3.092812, 18.187565], [4.86921, 5.420694, 18.690669], [3.474037, -0.662574, 19.370838], [4.851254, 1.635509, 20.145168], [3.474037, 4.056457, 20.759666], [4.86248, 6.389007, 21.336425], [3.474037, 1.113471, 0.376652], [4.851683, 3.425481, 0.980505], [3.474037, 5.845879, 1.601038], [4.851075, 8.190526, 2.37658], [3.474037, 2.112603, 3.026084], [4.869313, 4.416182, 3.556515], [3.474037, 6.726777, 4.183114], [4.867656, 2.535938, 5.370124], [4.867114, 7.276407, 15.723881], [3.474037, 1.251392, 15.224134], [4.865782, 3.514738, 14.55715], [3.474037, 5.827189, 13.766326], [4.867101, -0.175091, 13.135678], [3.474037, 2.161281, 12.578983], [4.866591, 4.447666, 11.830926], [3.474037, 6.757365, 11.152806], [4.866919, 0.759158, 10.584692], [3.474037, 3.067933, 9.905395], [4.866129, 5.354778, 9.15896], [3.474037, 7.691807, 8.601271], [4.866663, 1.689289, 7.970345], [3.474037, 4.001597, 7.178676], [4.864371, 6.265618, 6.514263], [3.474037, 0.242131, 6.010939], [6.259386, 4.981034, 16.367361], [7.652826, 0.793977, 17.53887], [6.264751, 3.093004, 18.163614], [7.652826, 5.413651, 18.690202], [6.258773, -0.673593, 19.34453], [7.652826, 1.621785, 20.140988], [6.264591, 4.005622, 20.763154], [7.652826, 6.386957, 21.327615], [6.210378, 1.107618, 0.403381], [7.652826, 3.417789, 0.98799], [6.262513, 5.868377, 1.596145], [7.652826, 8.180643, 2.376743], [6.258935, 2.071931, 3.062608], [7.652826, 4.409176, 3.546593], [6.270266, 6.692647, 4.205259], [7.652826, 2.544218, 5.373337], [7.652826, 7.274928, 15.71564], [6.260779, 1.255481, 15.222817], [7.652826, 3.516454, 14.554354], [6.259159, 5.827282, 13.763699], [7.652826, -0.174399, 13.132366], [6.25925, 2.161757, 12.578453], [7.652826, 4.44817, 11.829716], [6.259465, 6.75733, 11.152048], [7.652826, 0.760323, 10.58467], [6.259615, 3.067755, 9.906099], [7.652826, 5.355715, 9.160958], [6.258589, 7.6941, 8.601981], [7.652826, 1.69075, 7.970299], [6.259127, 4.005593, 7.183041], [7.652826, 6.271734, 6.527802], [6.258955, 0.241422, 6.00952]]}, "relaxed_by_dft_angstrom": {"symbols": ["Pt", "Pt", "Pt", "Pt", "Pt", "Pt", "Pt", "Pt", "Pt", "Pt", "Pt", "Pt", "Pt", "Pt", "Pt", "Pt", "Pt", "Pt", "Pt", "Pt", "Pt", "Pt", "Pt", "Pt", "Pt", "Pt", "Pt", "Pt", "Pt", "Pt", "Pt", "Pt", "Pt", "Pt", "Pt", "Pt", "Pt", "Pt", "Pt", "Pt", "Zn", "Pt", "Pt", "Pt", "Pt", "Pt", "Pt", "Pt", "Pt", "Pt", "Pt", "Pt", "Pt", "Pt", "Pt", "Pt", "Pt", "Pt", "Pt", "Pt", "Pt", "Pt", "Pt", "Pt", "Pt", "Pt", "Pt", "Pt", "Pt", "Pt", "Pt", "Pt", "Pt", "Pt", "Pt", "Pt", "Pt", "Pt", "Pt", "Pt", "Pt", "Pt", "Pt", "Pt", "Pt", "Pt", "Pt", "Pt", "Pt", "Pt", "Pt", "Pt", "Pt", "Pt", "Pt", "Pt"], "cell": [[8.357578, 0.0, 0.0], [0.0, 8.357578, 0.0], [0.0, -0.835758, 21.700238]], "positions": [[0.691132, 4.987348, 16.375694], [2.084556, 0.800458, 17.545452], [0.682051, 3.090882, 18.160049], [2.079494, 5.420453, 18.70681], [0.686834, -0.676251, 19.346246], [2.099698, 1.631746, 20.145393], [0.683037, 3.998752, 20.764859], [2.088057, 6.398263, 21.345356], [0.738115, 1.111354, 0.401952], [2.097828, 3.425132, 0.975901], [0.687603, 5.870198, 1.594579], [2.097202, 8.19024, 2.37447], [0.688465, 2.074855, 3.053511], [2.075302, 4.413498, 3.554008], [0.679043, 6.691834, 4.205923], [2.083677, 2.527499, 5.362881], [2.081718, 7.274932, 15.724621], [0.687918, 1.255742, 15.222646], [2.082151, 3.51533, 14.561264], [0.689464, 5.826026, 13.766655], [2.081345, -0.175027, 13.137113], [0.688721, 2.162043, 12.578206], [2.080933, 4.446588, 11.831725], [0.688585, 6.75858, 11.15452], [2.081426, 0.759977, 10.581807], [0.688501, 3.06974, 9.904541], [2.081343, 5.356384, 9.158934], [0.68949, 7.695451, 8.601074], [2.082659, 1.692182, 7.967896], [0.688358, 4.00372, 7.17773], [2.082278, 6.264552, 6.515131], [0.689061, 0.24161, 6.006728], [3.474037, 4.98295, 16.380617], [4.863517, 0.800458, 17.545452], [3.474037, 3.093335, 18.191091], [4.86858, 5.420453, 18.70681], [3.474037, -0.657156, 19.380534], [4.848375, 1.631746, 20.145393], [3.474037, 4.056328, 20.767799], [4.860017, 6.398263, 21.345356], [3.474037, 1.114045, 0.381655], [4.850246, 3.425132, 0.975901], [3.474037, 5.849807, 1.604941], [4.850872, 8.19024, 2.37447], [3.474037, 2.12067, 3.003669], [4.872771, 4.413498, 3.554008], [3.474037, 6.714064, 4.187685], [4.864397, 2.527499, 5.362881], [4.866356, 7.274932, 15.724621], [3.474037, 1.251445, 15.225102], [4.865922, 3.51533, 14.561264], [3.474037, 5.824107, 13.768224], [4.866728, -0.175027, 13.137113], [3.474037, 2.160784, 12.579729], [4.867141, 4.446588, 11.831725], [3.474037, 6.757527, 11.154978], [4.866648, 0.759977, 10.581807], [3.474037, 3.070385, 9.904082], [4.86673, 5.356384, 9.158934], [3.474037, 7.693127, 8.59902], [4.865414, 1.692182, 7.967896], [3.474037, 4.004807, 7.174367], [4.865795, 6.264552, 6.515131], [3.474037, 0.23998, 6.006384], [6.256942, 4.987348, 16.375694], [7.652826, 0.790379, 17.533554], [6.266023, 3.090882, 18.160049], [7.652826, 5.408387, 18.698697], [6.261239, -0.676251, 19.346246], [7.652826, 1.609973, 20.129733], [6.265036, 3.998752, 20.764859], [7.652826, 6.38497, 21.330092], [6.209958, 1.111354, 0.401952], [7.652826, 3.422113, 0.982523], [6.26047, 5.870198, 1.594579], [7.652826, 8.180866, 2.377651], [6.259608, 2.074855, 3.053511], [7.652826, 4.41369, 3.544126], [6.26903, 6.691834, 4.205923], [7.652826, 2.541247, 5.363563], [7.652826, 7.273523, 15.714743], [6.260155, 1.255742, 15.222646], [7.652826, 3.517395, 14.559314], [6.25861, 5.826026, 13.766655], [7.652826, -0.173566, 13.133089], [6.259353, 2.162043, 12.578206], [7.652826, 4.448115, 11.83095], [6.259488, 6.75858, 11.15452], [7.652826, 0.761723, 10.582385], [6.259573, 3.06974, 9.904541], [7.652826, 5.357042, 9.161219], [6.258583, 7.695451, 8.601074], [7.652826, 1.692022, 7.967965], [6.259716, 4.00372, 7.17773], [7.652826, 6.27318, 6.530893], [6.259013, 0.24161, 6.006728]]}}, {"cell": "Σ9(221) tilt boundary with one Zn", "site": "in place of one Pt, 0.0 Å from site 4, with like sites only 2.79 Å apart, 11 neighbours at 2.67–2.91 Å and the next at 3.84", "energy_from_the_grain_eV": 0.128, "k_mesh": [4, 4, 2], "energy_eV": -1194316.1622326476, "stress_GPa": [[3.6857, -0.0, -0.0], [-0.0, 2.4446, 0.041], [-0.0, 0.041, -0.7977]], "total_site_moment_bohr_magnetons": 0.0, "start_made_by": "relaxation in the learned potential PET-OMat", "start_angstrom": {"symbols": ["Pt", "Pt", "Pt", "Pt", "Pt", "Pt", "Pt", "Pt", "Pt", "Pt", "Pt", "Pt", "Pt", "Pt", "Pt", "Pt", "Pt", "Pt", "Pt", "Pt", "Pt", "Pt", "Pt", "Pt", "Pt", "Pt", "Pt", "Pt", "Pt", "Pt", "Pt", "Pt", "Pt", "Pt", "Pt", "Pt", "Zn", "Pt", "Pt", "Pt", "Pt", "Pt", "Pt", "Pt", "Pt", "Pt", "Pt", "Pt", "Pt", "Pt", "Pt", "Pt", "Pt", "Pt", "Pt", "Pt", "Pt", "Pt", "Pt", "Pt", "Pt", "Pt", "Pt", "Pt", "Pt", "Pt", "Pt", "Pt", "Pt", "Pt", "Pt", "Pt", "Pt", "Pt", "Pt", "Pt", "Pt", "Pt", "Pt", "Pt", "Pt", "Pt", "Pt", "Pt", "Pt", "Pt", "Pt", "Pt", "Pt", "Pt", "Pt", "Pt", "Pt", "Pt", "Pt", "Pt"], "cell": [[8.357578, 0.0, 0.0], [0.0, 8.357578, 0.0], [0.0, -0.835758, 21.700238]], "positions": [[0.691149, 4.945665, 16.374935], [2.112264, 0.826876, 17.543493], [0.667555, 3.083894, 18.203496], [2.094313, 5.448452, 18.673542], [0.735412, -0.646001, 19.332849], [2.089522, 1.648822, 20.130966], [0.684137, 4.090584, 20.753207], [2.09528, 6.407548, 21.300317], [0.687508, 1.127261, 0.401957], [2.0801, 3.458426, 0.975454], [0.68347, 5.863187, 1.606474], [2.086509, 8.184613, 2.373646], [0.690156, 2.088869, 3.057006], [2.079065, 4.422593, 3.563624], [0.690832, 6.721479, 4.195558], [2.081497, 2.535662, 5.371357], [2.080314, 7.262812, 15.749787], [0.679291, 1.222659, 15.212543], [2.079141, 3.491755, 14.555973], [0.689988, 5.810997, 13.777228], [2.081828, -0.194142, 13.143792], [0.687544, 2.142842, 12.576916], [2.08144, 4.434664, 11.835971], [0.688721, 6.741902, 11.156554], [2.081343, 0.74465, 10.586958], [0.688291, 3.056766, 9.911104], [2.081027, 5.344652, 9.16172], [0.688418, 7.680928, 8.604699], [2.081351, 1.681632, 7.974577], [0.688786, 3.996201, 7.184212], [2.081567, 6.258548, 6.51321], [0.687597, 0.239992, 6.020408], [3.474037, 4.96185, 16.355786], [4.835809, 0.826876, 17.543493], [3.474037, 3.115817, 18.18638], [4.85376, 5.448452, 18.673542], [3.474037, -0.662179, 19.305835], [4.858551, 1.648822, 20.130966], [3.474037, 4.051522, 20.750867], [4.852793, 6.407548, 21.300317], [3.474037, 1.118391, 0.363133], [4.867973, 3.458426, 0.975454], [3.474037, 5.866617, 1.584837], [4.861564, 8.184613, 2.373646], [3.474037, 2.102137, 3.055434], [4.869009, 4.422593, 3.563624], [3.474037, 6.721908, 4.187473], [4.866577, 2.535662, 5.371357], [4.867759, 7.262812, 15.749787], [3.474037, 1.234819, 15.220719], [4.868933, 3.491755, 14.555973], [3.474037, 5.815407, 13.770364], [4.866245, -0.194142, 13.143792], [3.474037, 2.144821, 12.575581], [4.866633, 4.434664, 11.835971], [3.474037, 6.744462, 11.156543], [4.866731, 0.74465, 10.586958], [3.474037, 3.057766, 9.907343], [4.867046, 5.344652, 9.16172], [3.474037, 7.681027, 8.603474], [4.866723, 1.681632, 7.974577], [3.474037, 3.996475, 7.183322], [4.866506, 6.258548, 6.51321], [3.474037, 0.237099, 6.017402], [6.256924, 4.945665, 16.374935], [7.652826, 0.787035, 17.545097], [6.280519, 3.083894, 18.203496], [7.652826, 5.476203, 18.667202], [6.212662, -0.646001, 19.332849], [7.652826, 1.647544, 20.142784], [6.263936, 4.090584, 20.753207], [7.652826, 6.416051, 21.31493], [6.260566, 1.127261, 0.401957], [7.652826, 3.4711, 0.977734], [6.264603, 5.863187, 1.606474], [7.652826, 8.182566, 2.394217], [6.257917, 2.088869, 3.057006], [7.652826, 4.419462, 3.564213], [6.257242, 6.721479, 4.195558], [7.652826, 2.541016, 5.369981], [7.652826, 7.249873, 15.742371], [6.268782, 1.222659, 15.212543], [7.652826, 3.49364, 14.557943], [6.258086, 5.810997, 13.777228], [7.652826, -0.202285, 13.134238], [6.260529, 2.142842, 12.576916], [7.652826, 4.435032, 11.838011], [6.259352, 6.741902, 11.156554], [7.652826, 0.744684, 10.584802], [6.259783, 3.056766, 9.911104], [7.652826, 5.343044, 9.161772], [6.259655, 7.680928, 8.604699], [7.652826, 1.683161, 7.97377], [6.259287, 3.996201, 7.184212], [7.652826, 6.259792, 6.517088], [6.260476, 0.239992, 6.020408]]}, "relaxed_by_dft_angstrom": {"symbols": ["Pt", "Pt", "Pt", "Pt", "Pt", "Pt", "Pt", "Pt", "Pt", "Pt", "Pt", "Pt", "Pt", "Pt", "Pt", "Pt", "Pt", "Pt", "Pt", "Pt", "Pt", "Pt", "Pt", "Pt", "Pt", "Pt", "Pt", "Pt", "Pt", "Pt", "Pt", "Pt", "Pt", "Pt", "Pt", "Pt", "Zn", "Pt", "Pt", "Pt", "Pt", "Pt", "Pt", "Pt", "Pt", "Pt", "Pt", "Pt", "Pt", "Pt", "Pt", "Pt", "Pt", "Pt", "Pt", "Pt", "Pt", "Pt", "Pt", "Pt", "Pt", "Pt", "Pt", "Pt", "Pt", "Pt", "Pt", "Pt", "Pt", "Pt", "Pt", "Pt", "Pt", "Pt", "Pt", "Pt", "Pt", "Pt", "Pt", "Pt", "Pt", "Pt", "Pt", "Pt", "Pt", "Pt", "Pt", "Pt", "Pt", "Pt", "Pt", "Pt", "Pt", "Pt", "Pt", "Pt"], "cell": [[8.357578, 0.0, 0.0], [0.0, 8.357578, 0.0], [0.0, -0.835758, 21.700238]], "positions": [[0.688557, 4.94818, 16.387296], [2.1144, 0.828197, 17.541522], [0.6701, 3.080355, 18.20895], [2.094164, 5.45909, 18.680122], [0.737657, -0.640991, 19.331989], [2.09379, 1.64468, 20.126349], [0.685675, 4.090604, 20.758114], [2.096546, 6.411081, 21.292896], [0.685979, 1.132656, 0.400552], [2.080094, 3.46136, 0.971928], [0.681771, 5.864786, 1.609461], [2.086239, 8.178577, 2.366414], [0.691463, 2.085848, 3.052864], [2.077861, 4.418992, 3.56023], [0.690592, 6.713612, 4.199035], [2.082233, 2.533448, 5.368303], [2.084078, 7.260028, 15.747023], [0.682511, 1.21828, 15.210001], [2.078335, 3.492337, 14.559189], [0.68958, 5.808144, 13.782731], [2.081778, -0.194033, 13.14477], [0.686873, 2.141446, 12.575942], [2.080922, 4.434127, 11.837118], [0.68932, 6.742047, 11.160816], [2.081252, 0.745296, 10.583772], [0.688453, 3.059074, 9.910807], [2.080866, 5.347786, 9.16302], [0.688331, 7.682106, 8.603277], [2.081418, 1.68318, 7.972144], [0.688391, 3.997687, 7.18445], [2.081807, 6.258376, 6.514335], [0.689458, 0.239782, 6.016302], [3.474037, 4.964874, 16.362775], [4.833674, 0.828197, 17.541522], [3.474037, 3.118509, 18.185137], [4.853909, 5.45909, 18.680122], [3.474037, -0.664108, 19.295676], [4.854283, 1.64468, 20.126349], [3.474037, 4.050107, 20.748893], [4.851528, 6.411081, 21.292896], [3.474037, 1.114816, 0.352219], [4.867979, 3.46136, 0.971928], [3.474037, 5.866596, 1.581439], [4.861835, 8.178577, 2.366414], [3.474037, 2.100141, 3.044042], [4.870213, 4.418992, 3.56023], [3.474037, 6.71236, 4.18842], [4.865841, 2.533448, 5.368303], [4.863996, 7.260028, 15.747023], [3.474037, 1.237636, 15.216547], [4.869738, 3.492337, 14.559189], [3.474037, 5.812508, 13.77012], [4.866296, -0.194033, 13.14477], [3.474037, 2.145428, 12.572103], [4.867151, 4.434127, 11.837118], [3.474037, 6.745874, 11.157848], [4.866822, 0.745296, 10.583772], [3.474037, 3.060928, 9.904583], [4.867208, 5.347786, 9.16302], [3.474037, 7.682699, 8.600729], [4.866655, 1.68318, 7.972144], [3.474037, 3.99806, 7.181565], [4.866266, 6.258376, 6.514335], [3.474037, 0.236141, 6.012115], [6.259517, 4.94818, 16.387296], [7.652826, 0.790042, 17.539337], [6.277973, 3.080355, 18.20895], [7.652826, 5.467963, 18.686464], [6.210416, -0.640991, 19.331989], [7.652826, 1.650955, 20.144608], [6.262398, 4.090604, 20.758114], [7.652826, 6.426923, 21.318208], [6.262094, 1.132656, 0.400552], [7.652826, 3.477182, 0.985151], [6.266302, 5.864786, 1.609461], [7.652826, 8.180863, 2.394211], [6.256611, 2.085848, 3.052864], [7.652826, 4.415349, 3.575532], [6.257482, 6.713612, 4.199035], [7.652826, 2.533094, 5.370304], [7.652826, 7.2501, 15.74327], [6.265562, 1.21828, 15.210001], [7.652826, 3.491447, 14.564031], [6.258494, 5.808144, 13.782731], [7.652826, -0.203249, 13.135332], [6.2612, 2.141446, 12.575942], [7.652826, 4.433976, 11.841311], [6.258754, 6.742047, 11.160816], [7.652826, 0.744338, 10.582272], [6.25962, 3.059074, 9.910807], [7.652826, 5.345571, 9.165479], [6.259742, 7.682106, 8.603277], [7.652826, 1.683682, 7.974282], [6.259682, 3.997687, 7.18445], [7.652826, 6.26236, 6.520265], [6.258615, 0.239782, 6.016302]]}}, {"cell": "clean Σ5(100) twist boundary", "k_mesh": [4, 4, 2], "energy_eV": -1253672.4821451278, "stress_GPa": [[2.4129, -0.0, 0.0], [-0.0, 2.4129, -0.0], [0.0, -0.0, -0.9947]], "total_site_moment_bohr_magnetons": 0.0, "start_made_by": "relaxation in the learned potential PET-OMat", "start_angstrom": {"symbols": ["Pt", "Pt", "Pt", "Pt", "Pt", "Pt", "Pt", "Pt", "Pt", "Pt", "Pt", "Pt", "Pt", "Pt", "Pt", "Pt", "Pt", "Pt", "Pt", "Pt", "Pt", "Pt", "Pt", "Pt", "Pt", "Pt", "Pt", "Pt", "Pt", "Pt", "Pt", "Pt", "Pt", "Pt", "Pt", "Pt", "Pt", "Pt", "Pt", "Pt", "Pt", "Pt", "Pt", "Pt", "Pt", "Pt", "Pt", "Pt", "Pt", "Pt", "Pt", "Pt", "Pt", "Pt", "Pt", "Pt", "Pt", "Pt", "Pt", "Pt", "Pt", "Pt", "Pt", "Pt", "Pt", "Pt", "Pt", "Pt", "Pt", "Pt", "Pt", "Pt", "Pt", "Pt", "Pt", "Pt", "Pt", "Pt", "Pt", "Pt", "Pt", "Pt", "Pt", "Pt", "Pt", "Pt", "Pt", "Pt", "Pt", "Pt", "Pt", "Pt", "Pt", "Pt", "Pt", "Pt", "Pt", "Pt", "Pt", "Pt"], "cell": [[8.357578, -2.785859, 0.0], [2.785859, 8.357578, 0.0], [0.0, 0.0, 20.254744]], "positions": [[8.416863, 2.806473, 16.38125], [2.733292, 2.79215, 16.38125], [2.79638, 5.529245, 16.38125], [5.575078, 2.799312, 16.063227], [8.353775, 0.069378, 16.38125], [9.761777, 4.234107, 18.28281], [4.224013, 4.184331, 18.28281], [6.926142, 1.414292, 18.28281], [1.388378, 1.364517, 18.28281], [1.396289, 4.192241, 18.35527], [8.360937, -2.772407, 0.010568], [8.36079, -0.001973, 0.010568], [8.345511, 2.799459, 0.010568], [2.804644, 2.799164, 0.010568], [2.789365, 5.600597, 0.010568], [1.388378, 1.364517, 1.993071], [9.753866, 1.406382, 1.92061], [9.761777, 4.234107, 1.993071], [4.224013, 4.184331, 1.993071], [6.926142, 1.414292, 1.993071], [2.733292, 2.79215, 3.894631], [2.79638, 5.529245, 3.894631], [8.360937, -2.772407, 4.212654], [8.353775, 0.069378, 3.894631], [8.416863, 2.806473, 3.894631], [3.107089, 6.461373, 14.022003], [8.043066, -0.862749, 14.022003], [7.484735, 3.117183, 14.022003], [9.753866, 1.406382, 14.340026], [3.66542, 2.481441, 14.022003], [7.842003, 1.109005, 12.120443], [1.693665, 2.280378, 12.120443], [9.45649, 3.318245, 12.120443], [3.308152, 4.489618, 12.120443], [8.360937, -2.772407, 12.047982], [9.753866, 1.406382, 10.13794], [3.612547, 2.529863, 10.13794], [3.058666, 6.4085, 10.13794], [8.091489, -0.809877, 10.13794], [7.537608, 3.06876, 10.13794], [3.308152, 4.489618, 8.155438], [5.575078, 2.799312, 8.227898], [7.842003, 1.109005, 8.155438], [1.693665, 2.280378, 8.155438], [9.45649, 3.318245, 8.155438], [8.043066, -0.862749, 6.253878], [7.484735, 3.117183, 6.253878], [9.753866, 1.406382, 5.935855], [3.66542, 2.481441, 6.253878], [3.107089, 6.461373, 6.253878], [2.845144, 0.020614, 16.38125], [8.305011, 5.578009, 16.38125], [5.582239, -0.042474, 16.38125], [8.360937, -2.772407, 16.063227], [5.567916, 5.641097, 16.38125], [4.190058, 1.448247, 18.28281], [7.009873, -1.387388, 18.28281], [4.140283, 6.986011, 18.28281], [6.960097, 4.150376, 18.28281], [4.182148, -1.379477, 18.35527], [5.575078, 2.799312, 0.010568], [5.57493, 5.569745, 0.010568], [2.773793, 0.0136, 0.010568], [8.376362, 5.585024, 0.010568], [5.575225, 0.028878, 0.010568], [6.960097, 4.150376, 1.993071], [4.182148, -1.379477, 1.92061], [4.190058, 1.448247, 1.993071], [7.009873, -1.387388, 1.993071], [4.140283, 6.986011, 1.993071], [8.305011, 5.578009, 3.894631], [5.582239, -0.042474, 3.894631], [5.575078, 2.799312, 4.212654], [5.567916, 5.641097, 3.894631], [2.845144, 0.020614, 3.894631], [5.892948, 0.889654, 14.022003], [5.257207, 4.708969, 14.022003], [1.913017, 0.331323, 14.022003], [4.182148, -1.379477, 14.340026], [9.237138, 5.2673, 14.022003], [5.056144, 6.680724, 12.120443], [7.265384, 5.066238, 12.120443], [3.884771, 0.532386, 12.120443], [6.094011, -1.0821, 12.120443], [5.575078, 2.799312, 12.047982], [4.182148, -1.379477, 10.13794], [9.184266, 5.315723, 10.13794], [5.844526, 0.836781, 10.13794], [5.305629, 4.761842, 10.13794], [1.965889, 0.282901, 10.13794], [6.094011, -1.0821, 8.155438], [8.360937, -2.772407, 8.227898], [5.056144, 6.680724, 8.155438], [7.265384, 5.066238, 8.155438], [3.884771, 0.532386, 8.155438], [5.257207, 4.708969, 6.253878], [1.913017, 0.331323, 6.253878], [4.182148, -1.379477, 5.935855], [9.237138, 5.2673, 6.253878], [5.892948, 0.889654, 6.253878]]}, "relaxed_by_dft_angstrom": {"symbols": ["Pt", "Pt", "Pt", "Pt", "Pt", "Pt", "Pt", "Pt", "Pt", "Pt", "Pt", "Pt", "Pt", "Pt", "Pt", "Pt", "Pt", "Pt", "Pt", "Pt", "Pt", "Pt", "Pt", "Pt", "Pt", "Pt", "Pt", "Pt", "Pt", "Pt", "Pt", "Pt", "Pt", "Pt", "Pt", "Pt", "Pt", "Pt", "Pt", "Pt", "Pt", "Pt", "Pt", "Pt", "Pt", "Pt", "Pt", "Pt", "Pt", "Pt", "Pt", "Pt", "Pt", "Pt", "Pt", "Pt", "Pt", "Pt", "Pt", "Pt", "Pt", "Pt", "Pt", "Pt", "Pt", "Pt", "Pt", "Pt", "Pt", "Pt", "Pt", "Pt", "Pt", "Pt", "Pt", "Pt", "Pt", "Pt", "Pt", "Pt", "Pt", "Pt", "Pt", "Pt", "Pt", "Pt", "Pt", "Pt", "Pt", "Pt", "Pt", "Pt", "Pt", "Pt", "Pt", "Pt", "Pt", "Pt", "Pt", "Pt"], "cell": [[8.357578, -2.785859, 0.0], [2.785859, 8.357578, 0.0], [0.0, 0.0, 20.254744]], "positions": [[8.420555, 2.809846, 16.383291], [2.7296, 2.788777, 16.383291], [2.799753, 5.525553, 16.383291], [5.575078, 2.799312, 16.02925], [8.350402, 0.07307, 16.383291], [9.752574, 4.247241, 18.284519], [4.237148, 4.193533, 18.284519], [6.913007, 1.40509, 18.284519], [1.397581, 1.351382, 18.284519], [1.396289, 4.192241, 18.360767], [8.360937, -2.772407, 0.010568], [8.372102, -0.00792, 0.010568], [8.339564, 2.788147, 0.010568], [2.810591, 2.810477, 0.010568], [2.778053, 5.606543, 0.010568], [1.397581, 1.351382, 1.991362], [9.753867, 1.406382, 1.915114], [9.752574, 4.247241, 1.991362], [4.237148, 4.193533, 1.991362], [6.913007, 1.40509, 1.991362], [2.7296, 2.788777, 3.892589], [2.799753, 5.525553, 3.892589], [8.360937, -2.772407, 4.246631], [8.350402, 0.07307, 3.892589], [8.420555, 2.809846, 3.892589], [3.112002, 6.462302, 14.019961], [8.038153, -0.863679, 14.019961], [7.483805, 3.122096, 14.019961], [9.753867, 1.406382, 14.374003], [3.66635, 2.476527, 14.019961], [7.84699, 1.093762, 12.118734], [1.708908, 2.285364, 12.118734], [9.441247, 3.313259, 12.118734], [3.303165, 4.504861, 12.118734], [8.360937, -2.772407, 12.042486], [9.753867, 1.406382, 10.13794], [3.614577, 2.542481, 10.13794], [3.046048, 6.41053, 10.13794], [8.104107, -0.811906, 10.13794], [7.535578, 3.056142, 10.13794], [3.303165, 4.504861, 8.157147], [5.575078, 2.799312, 8.233395], [7.84699, 1.093762, 8.157147], [1.708908, 2.285364, 8.157147], [9.441247, 3.313259, 8.157147], [8.038153, -0.863679, 6.255919], [7.483805, 3.122096, 6.255919], [9.753867, 1.406382, 5.901878], [3.66635, 2.476527, 6.255919], [3.112002, 6.462302, 6.255919], [2.848836, 0.023987, 16.383291], [8.301319, 5.574636, 16.383291], [5.585612, -0.046166, 16.383291], [8.360937, -2.772407, 16.02925], [5.564543, 5.644789, 16.383291], [4.180856, 1.461382, 18.284519], [7.023007, -1.378185, 18.284519], [4.127148, 6.976808, 18.284519], [6.969299, 4.137241, 18.284519], [4.182148, -1.379477, 18.360767], [5.575078, 2.799312, 0.010568], [5.586243, 5.563799, 0.010568], [2.767846, 0.002287, 0.010568], [8.382309, 5.596336, 0.010568], [5.563913, 0.034825, 0.010568], [6.969299, 4.137241, 1.991362], [4.182148, -1.379477, 1.915114], [4.180856, 1.461382, 1.991362], [7.023007, -1.378185, 1.991362], [4.127148, 6.976808, 1.991362], [8.301319, 5.574636, 3.892589], [5.585612, -0.046166, 3.892589], [5.575078, 2.799312, 4.246631], [5.564543, 5.644789, 3.892589], [2.848836, 0.023987, 3.892589], [5.897862, 0.890584, 14.019961], [5.252293, 4.70804, 14.019961], [1.912087, 0.336237, 14.019961], [4.182148, -1.379477, 14.374003], [9.238068, 5.262387, 14.019961], [5.06113, 6.665481, 12.118734], [7.280627, 5.071224, 12.118734], [3.869528, 0.5274, 12.118734], [6.089025, -1.066858, 12.118734], [5.575078, 2.799312, 12.042486], [4.182148, -1.379477, 10.13794], [9.186296, 5.328341, 10.13794], [5.831908, 0.838811, 10.13794], [5.318247, 4.759812, 10.13794], [1.963859, 0.270283, 10.13794], [6.089025, -1.066858, 8.157147], [8.360937, -2.772407, 8.233395], [5.06113, 6.665481, 8.157147], [7.280627, 5.071224, 8.157147], [3.869528, 0.5274, 8.157147], [5.252293, 4.70804, 6.255919], [1.912087, 0.336237, 6.255919], [4.182148, -1.379477, 5.901878], [9.238068, 5.262387, 6.255919], [5.897862, 0.890584, 6.255919]]}}, {"cell": "Σ5(100) twist boundary with one Zn", "site": "in place of one Pt, 0.0 Å from site 4, 12 neighbours at 2.72–2.74 Å and the next at 3.95", "energy_from_the_grain_eV": -0.037, "k_mesh": [4, 4, 2], "energy_eV": -1244462.9877067138, "stress_GPa": [[2.7628, -0.0, -0.0], [-0.0, 2.7628, -0.0], [-0.0, -0.0, -0.7264]], "total_site_moment_bohr_magnetons": 0.0, "start_made_by": "relaxation in the learned potential PET-OMat", "start_angstrom": {"symbols": ["Pt", "Pt", "Pt", "Pt", "Pt", "Pt", "Pt", "Pt", "Pt", "Pt", "Zn", "Pt", "Pt", "Pt", "Pt", "Pt", "Pt", "Pt", "Pt", "Pt", "Pt", "Pt", "Pt", "Pt", "Pt", "Pt", "Pt", "Pt", "Pt", "Pt", "Pt", "Pt", "Pt", "Pt", "Pt", "Pt", "Pt", "Pt", "Pt", "Pt", "Pt", "Pt", "Pt", "Pt", "Pt", "Pt", "Pt", "Pt", "Pt", "Pt", "Pt", "Pt", "Pt", "Pt", "Pt", "Pt", "Pt", "Pt", "Pt", "Pt", "Pt", "Pt", "Pt", "Pt", "Pt", "Pt", "Pt", "Pt", "Pt", "Pt", "Pt", "Pt", "Pt", "Pt", "Pt", "Pt", "Pt", "Pt", "Pt", "Pt", "Pt", "Pt", "Pt", "Pt", "Pt", "Pt", "Pt", "Pt", "Pt", "Pt", "Pt", "Pt", "Pt", "Pt", "Pt", "Pt", "Pt", "Pt", "Pt", "Pt"], "cell": [[8.357578, -2.785859, 0.0], [2.785859, 8.357578, 0.0], [0.0, 0.0, 20.254744]], "positions": [[8.411741, 2.79713, 16.388596], [2.739848, 2.808431, 16.388596], [2.80113, 5.547174, 16.405665], [5.575795, 2.80278, 16.031552], [8.350459, 0.058387, 16.405665], [9.765639, 4.265332, 18.31109], [4.236898, 4.208197, 18.294075], [6.914692, 1.397364, 18.294075], [1.38595, 1.340228, 18.31109], [1.397006, 4.19571, 18.379588], [8.361654, -2.768938, 0.01531], [8.382565, -0.034521, 0.01531], [8.337158, 2.801867, 0.01531], [2.814431, 2.803694, 0.01531], [2.769024, 5.640082, 0.01531], [1.38595, 1.340228, 1.974275], [9.754584, 1.409851, 1.905777], [9.765639, 4.265332, 1.974275], [4.236898, 4.208197, 1.99129], [6.914692, 1.397364, 1.99129], [2.739848, 2.808431, 3.896769], [2.80113, 5.547174, 3.8797], [8.361654, -2.768938, 4.24368], [8.350459, 0.058387, 3.8797], [8.411741, 2.79713, 3.896769], [3.109588, 6.462328, 14.02917], [8.042001, -0.856768, 14.02917], [7.48486, 3.126842, 14.02343], [9.754584, 1.409851, 14.390144], [3.666729, 2.478719, 14.02343], [7.847785, 1.096295, 12.123367], [1.708966, 2.288469, 12.126459], [9.442623, 3.317091, 12.126459], [3.303805, 4.509265, 12.123367], [8.361654, -2.768938, 12.051125], [9.754584, 1.409851, 10.142682], [3.613185, 2.546417, 10.142682], [3.045219, 6.415304, 10.142682], [8.10637, -0.809742, 10.142682], [7.538405, 3.059144, 10.142682], [3.303805, 4.509265, 8.161998], [5.575795, 2.80278, 8.240299], [7.847785, 1.096295, 8.161998], [1.708966, 2.288469, 8.158906], [9.442623, 3.317091, 8.158906], [8.042001, -0.856768, 6.256195], [7.48486, 3.126842, 6.261935], [9.754584, 1.409851, 5.895221], [3.666729, 2.478719, 6.261935], [3.109588, 6.462328, 6.256195], [2.831401, 0.028116, 16.405665], [8.320188, 5.577444, 16.405665], [5.570144, -0.033166, 16.388596], [8.361654, -2.768938, 16.041685], [5.581445, 5.638726, 16.388596], [4.170378, 1.463883, 18.294075], [7.038347, -1.387064, 18.31109], [4.113242, 6.992624, 18.31109], [6.981211, 4.141677, 18.294075], [4.182865, -1.376009, 18.379588], [5.575795, 2.80278, 0.01531], [5.576708, 5.564145, 0.01531], [2.738493, -0.00399, 0.01531], [8.413096, 5.609551, 0.01531], [5.574882, 0.041416, 0.01531], [6.981211, 4.141677, 1.99129], [4.182865, -1.376009, 1.905777], [4.170378, 1.463883, 1.99129], [7.038347, -1.387064, 1.974275], [4.113242, 6.992624, 1.974275], [8.320188, 5.577444, 3.8797], [5.570144, -0.033166, 3.896769], [5.575795, 2.80278, 4.253812], [5.581445, 5.638726, 3.896769], [2.831401, 0.028116, 3.8797], [5.899856, 0.893715, 14.02343], [5.251733, 4.711847, 14.02343], [1.916247, 0.336575, 14.02917], [4.182865, -1.376009, 14.390144], [9.235342, 5.268987, 14.02917], [5.061483, 6.669608, 12.126459], [7.28228, 5.07477, 12.123367], [3.86931, 0.530791, 12.123367], [6.090106, -1.064048, 12.126459], [5.575795, 2.80278, 12.045066], [4.182865, -1.376009, 10.142682], [9.188318, 5.333355, 10.142682], [5.832158, 0.840169, 10.142682], [5.319431, 4.76539, 10.142682], [1.963271, 0.272206, 10.142682], [6.090106, -1.064048, 8.158906], [8.361654, -2.768938, 8.23424], [5.061483, 6.669608, 8.158906], [7.28228, 5.07477, 8.161998], [3.86931, 0.530791, 8.161998], [5.251733, 4.711847, 6.261935], [1.916247, 0.336575, 6.256195], [4.182865, -1.376009, 5.895221], [9.235342, 5.268987, 6.256195], [5.899856, 0.893715, 6.261935]]}, "relaxed_by_dft_angstrom": {"symbols": ["Pt", "Pt", "Pt", "Pt", "Pt", "Pt", "Pt", "Pt", "Pt", "Pt", "Zn", "Pt", "Pt", "Pt", "Pt", "Pt", "Pt", "Pt", "Pt", "Pt", "Pt", "Pt", "Pt", "Pt", "Pt", "Pt", "Pt", "Pt", "Pt", "Pt", "Pt", "Pt", "Pt", "Pt", "Pt", "Pt", "Pt", "Pt", "Pt", "Pt", "Pt", "Pt", "Pt", "Pt", "Pt", "Pt", "Pt", "Pt", "Pt", "Pt", "Pt", "Pt", "Pt", "Pt", "Pt", "Pt", "Pt", "Pt", "Pt", "Pt", "Pt", "Pt", "Pt", "Pt", "Pt", "Pt", "Pt", "Pt", "Pt", "Pt", "Pt", "Pt", "Pt", "Pt", "Pt", "Pt", "Pt", "Pt", "Pt", "Pt", "Pt", "Pt", "Pt", "Pt", "Pt", "Pt", "Pt", "Pt", "Pt", "Pt", "Pt", "Pt", "Pt", "Pt", "Pt", "Pt", "Pt", "Pt", "Pt", "Pt"], "cell": [[8.357578, -2.785859, 0.0], [2.785859, 8.357578, 0.0], [0.0, 0.0, 20.254744]], "positions": [[8.399771, 2.79437, 16.393484], [2.751818, 2.81119, 16.393484], [2.797776, 5.549122, 16.408388], [5.575795, 2.80278, 16.029692], [8.353813, 0.056439, 16.408388], [9.766527, 4.267499, 18.313179], [4.229972, 4.205301, 18.299253], [6.921617, 1.40026, 18.299253], [1.385062, 1.338062, 18.313179], [1.397006, 4.19571, 18.382722], [8.361654, -2.768938, 0.01531], [8.395412, -0.044165, 0.01531], [8.33516, 2.811525, 0.01531], [2.816429, 2.794035, 0.01531], [2.756177, 5.649725, 0.01531], [1.385062, 1.338062, 1.972186], [9.754584, 1.409851, 1.902643], [9.766527, 4.267499, 1.972186], [4.229972, 4.205301, 1.986112], [6.921617, 1.40026, 1.986112], [2.751818, 2.81119, 3.891881], [2.797776, 5.549122, 3.876977], [8.361654, -2.768938, 4.240092], [8.353813, 0.056439, 3.876977], [8.399771, 2.79437, 3.891881], [3.10315, 6.460315, 14.029894], [8.048439, -0.854755, 14.029894], [7.488096, 3.129884, 14.022828], [9.754584, 1.409851, 14.392694], [3.663494, 2.475676, 14.022828], [7.849758, 1.098438, 12.123837], [1.708365, 2.28568, 12.126508], [9.443225, 3.319881, 12.126508], [3.301831, 4.507123, 12.123837], [8.361654, -2.768938, 12.049131], [9.754584, 1.409851, 10.142682], [3.613732, 2.546382, 10.142682], [3.044829, 6.413991, 10.142682], [8.106761, -0.808431, 10.142682], [7.537857, 3.059178, 10.142682], [3.301831, 4.507123, 8.161528], [5.575795, 2.80278, 8.237895], [7.849758, 1.098438, 8.161528], [1.708365, 2.28568, 8.158856], [9.443225, 3.319881, 8.158856], [8.048439, -0.854755, 6.255471], [7.488096, 3.129884, 6.262537], [9.754584, 1.409851, 5.892671], [3.663494, 2.475676, 6.262537], [3.10315, 6.460315, 6.255471], [2.829453, 0.024762, 16.408388], [8.322136, 5.580799, 16.408388], [5.567385, -0.021197, 16.393484], [8.361654, -2.768938, 16.045273], [5.584204, 5.626757, 16.393484], [4.173274, 1.456958, 18.299253], [7.040513, -1.387952, 18.313179], [4.111076, 6.993513, 18.313179], [6.978315, 4.148603, 18.299253], [4.182865, -1.376009, 18.382722], [5.575795, 2.80278, 0.01531], [5.56705, 5.562146, 0.01531], [2.72885, -0.016837, 0.01531], [8.42274, 5.622398, 0.01531], [5.584539, 0.043415, 0.01531], [6.978315, 4.148603, 1.986112], [4.182865, -1.376009, 1.902643], [4.173274, 1.456958, 1.986112], [7.040513, -1.387952, 1.972186], [4.111076, 6.993513, 1.972186], [8.322136, 5.580799, 3.876977], [5.567385, -0.021197, 3.891881], [5.575795, 2.80278, 4.255673], [5.584204, 5.626757, 3.891881], [2.829453, 0.024762, 3.876977], [5.902899, 0.890479, 14.022828], [5.248691, 4.715081, 14.022828], [1.91826, 0.330136, 14.029894], [4.182865, -1.376009, 14.392694], [9.23333, 5.275425, 14.029894], [5.058694, 6.67021, 12.126508], [7.280137, 5.076744, 12.123837], [3.871452, 0.528816, 12.123837], [6.092895, -1.06465, 12.126508], [5.575795, 2.80278, 12.04747], [4.182865, -1.376009, 10.142682], [9.187006, 5.333746, 10.142682], [5.832193, 0.840718, 10.142682], [5.319396, 4.764843, 10.142682], [1.964584, 0.271814, 10.142682], [6.092895, -1.06465, 8.158856], [8.361654, -2.768938, 8.236234], [5.058694, 6.67021, 8.158856], [7.280137, 5.076744, 8.161528], [3.871452, 0.528816, 8.161528], [5.248691, 4.715081, 6.262537], [1.91826, 0.330136, 6.255471], [4.182865, -1.376009, 5.892671], [9.23333, 5.275425, 6.255471], [5.902899, 0.890479, 6.262537]]}}, {"cell": "Σ5(100) twist boundary with one Zn", "site": "in place of one Pt, 0.1 Å from site 3, with like sites only 2.73 Å apart, 12 neighbours at 2.67–2.94 Å and the next at 3.86", "energy_from_the_grain_eV": -0.023, "k_mesh": [4, 4, 2], "energy_eV": -1244462.9726081884, "stress_GPa": [[2.7694, -0.0121, -0.1031], [-0.0121, 2.7408, 0.0168], [-0.1031, 0.0168, -0.618]], "total_site_moment_bohr_magnetons": 0.0, "start_made_by": "relaxation in the learned potential PET-OMat", "start_angstrom": {"symbols": ["Pt", "Pt", "Pt", "Pt", "Pt", "Pt", "Pt", "Pt", "Pt", "Pt", "Pt", "Pt", "Pt", "Pt", "Pt", "Pt", "Pt", "Pt", "Pt", "Pt", "Pt", "Pt", "Pt", "Pt", "Pt", "Pt", "Pt", "Pt", "Pt", "Pt", "Pt", "Pt", "Pt", "Pt", "Pt", "Pt", "Pt", "Pt", "Pt", "Pt", "Pt", "Pt", "Pt", "Pt", "Pt", "Pt", "Pt", "Pt", "Pt", "Pt", "Pt", "Pt", "Pt", "Pt", "Pt", "Pt", "Pt", "Pt", "Pt", "Pt", "Pt", "Pt", "Pt", "Pt", "Pt", "Pt", "Pt", "Pt", "Zn", "Pt", "Pt", "Pt", "Pt", "Pt", "Pt", "Pt", "Pt", "Pt", "Pt", "Pt", "Pt", "Pt", "Pt", "Pt", "Pt", "Pt", "Pt", "Pt", "Pt", "Pt", "Pt", "Pt", "Pt", "Pt", "Pt", "Pt", "Pt", "Pt", "Pt", "Pt"], "cell": [[8.357578, -2.785859, 0.0], [2.785859, 8.357578, 0.0], [0.0, 0.0, 20.254744]], "positions": [[8.406705, 2.812401, 16.395158], [2.717903, 2.795516, 16.386622], [2.78195, 5.536403, 16.389377], [5.56718, 2.801991, 16.035318], [8.339232, 0.080704, 16.39251], [9.736773, 4.260423, 18.302348], [4.220642, 4.197232, 18.294425], [6.900068, 1.397766, 18.304538], [1.375144, 1.357835, 18.304551], [1.393548, 4.209735, 18.367714], [8.324132, -2.752644, 0.037274], [8.341097, -0.017142, 0.031976], [8.324935, 2.794609, 0.025847], [2.78217, 2.811447, 0.024289], [2.75677, 5.623873, 0.026927], [1.325761, 1.350175, 2.003383], [9.737391, 1.400348, 1.920388], [9.73185, 4.293938, 2.004713], [4.221749, 4.195803, 1.996413], [6.904364, 1.38268, 1.988205], [2.699319, 2.787454, 3.891976], [2.785116, 5.531337, 3.891821], [8.353635, -2.76789, 4.249999], [8.318449, 0.060244, 3.87373], [8.417108, 2.802394, 3.882499], [3.128668, 6.465735, 14.029327], [8.050063, -0.862171, 14.026195], [7.493746, 3.126186, 14.023365], [9.758845, 1.408833, 14.385169], [3.678167, 2.479436, 14.027315], [7.861264, 1.095072, 12.123201], [1.724449, 2.286983, 12.123862], [9.457339, 3.313738, 12.126211], [3.318052, 4.507091, 12.124798], [8.373746, -2.771397, 12.047989], [9.772261, 1.406643, 10.142277], [3.63403, 2.543585, 10.14073], [3.062638, 6.413014, 10.143344], [8.121668, -0.810918, 10.140754], [7.553511, 3.056915, 10.140286], [3.32796, 4.504673, 8.162935], [5.594163, 2.798473, 8.229714], [7.869826, 1.094055, 8.158691], [1.733708, 2.284962, 8.157214], [9.460652, 3.316601, 8.160059], [8.067364, -0.856174, 6.253209], [7.503209, 3.12741, 6.254024], [9.779131, 1.420081, 5.921854], [3.687517, 2.479286, 6.242235], [3.129249, 6.45885, 6.261275], [2.835618, 0.029801, 16.397844], [8.290047, 5.576393, 16.389128], [5.570451, -0.038317, 16.391925], [8.358857, -2.768076, 16.037765], [5.546941, 5.653568, 16.387282], [4.156681, 1.470416, 18.292361], [7.008445, -1.37475, 18.287759], [4.121321, 6.975914, 18.295349], [6.945346, 4.13078, 18.284384], [4.176543, -1.373641, 18.376199], [5.560281, 2.795259, 0.021694], [5.578141, 5.568017, 0.019204], [2.747074, 0.010458, 0.033221], [8.371669, 5.612368, 0.02754], [5.563334, 0.024646, 0.036641], [6.95773, 4.151837, 1.999451], [4.188894, -1.371407, 1.918164], [4.169685, 1.4703, 1.99564], [6.986321, -1.390466, 2.017343], [4.102936, 6.979361, 1.992838], [8.300816, 5.58748, 3.888562], [5.562403, -0.038504, 3.871127], [5.581773, 2.797424, 4.241661], [5.552743, 5.658441, 3.888197], [2.824503, 0.030163, 3.87399], [5.909686, 0.891044, 14.026994], [5.26873, 4.710694, 14.022544], [1.925531, 0.339606, 14.023592], [4.188501, -1.37723, 14.379603], [9.248154, 5.265778, 14.028382], [5.076514, 6.66865, 12.121024], [7.296956, 5.072816, 12.119202], [3.885771, 0.530364, 12.121442], [6.103523, -1.064579, 12.122778], [5.589204, 2.800395, 12.045631], [4.201132, -1.375933, 10.138028], [9.203641, 5.330257, 10.139302], [5.850712, 0.840352, 10.13811], [5.336514, 4.76205, 10.139465], [1.981938, 0.272836, 10.139855], [6.10843, -1.062745, 8.152723], [8.378306, -2.769001, 8.234052], [5.081243, 6.669608, 8.159921], [7.300064, 5.074388, 8.156488], [3.892592, 0.530478, 8.151066], [5.274842, 4.713358, 6.255096], [1.930787, 0.33266, 6.257099], [4.201923, -1.370721, 5.887761], [9.25444, 5.269832, 6.254331], [5.928576, 0.890701, 6.24673]]}, "relaxed_by_dft_angstrom": {"symbols": ["Pt", "Pt", "Pt", "Pt", "Pt", "Pt", "Pt", "Pt", "Pt", "Pt", "Pt", "Pt", "Pt", "Pt", "Pt", "Pt", "Pt", "Pt", "Pt", "Pt", "Pt", "Pt", "Pt", "Pt", "Pt", "Pt", "Pt", "Pt", "Pt", "Pt", "Pt", "Pt", "Pt", "Pt", "Pt", "Pt", "Pt", "Pt", "Pt", "Pt", "Pt", "Pt", "Pt", "Pt", "Pt", "Pt", "Pt", "Pt", "Pt", "Pt", "Pt", "Pt", "Pt", "Pt", "Pt", "Pt", "Pt", "Pt", "Pt", "Pt", "Pt", "Pt", "Pt", "Pt", "Pt", "Pt", "Pt", "Pt", "Zn", "Pt", "Pt", "Pt", "Pt", "Pt", "Pt", "Pt", "Pt", "Pt", "Pt", "Pt", "Pt", "Pt", "Pt", "Pt", "Pt", "Pt", "Pt", "Pt", "Pt", "Pt", "Pt", "Pt", "Pt", "Pt", "Pt", "Pt", "Pt", "Pt", "Pt", "Pt"], "cell": [[8.357578, -2.785859, 0.0], [2.785859, 8.357578, 0.0], [0.0, 0.0, 20.254744]], "positions": [[8.408076, 2.814059, 16.392807], [2.714902, 2.797014, 16.384457], [2.78317, 5.54146, 16.385164], [5.56657, 2.800671, 16.035545], [8.336403, 0.080115, 16.394107], [9.739365, 4.257737, 18.30255], [4.220618, 4.195386, 18.290025], [6.908587, 1.397254, 18.308577], [1.370736, 1.364283, 18.308789], [1.398909, 4.213197, 18.364562], [8.318217, -2.750536, 0.044429], [8.337821, -0.018405, 0.040203], [8.331471, 2.795421, 0.025928], [2.78415, 2.808803, 0.024386], [2.761714, 5.622356, 0.024901], [1.31684, 1.351542, 2.008378], [9.745932, 1.39576, 1.923084], [9.737829, 4.28492, 2.009431], [4.2235, 4.193835, 1.994921], [6.92071, 1.375656, 1.98425], [2.708908, 2.786029, 3.893268], [2.792186, 5.532205, 3.890107], [8.350293, -2.765811, 4.244558], [8.324733, 0.056249, 3.87432], [8.414819, 2.798295, 3.876889], [3.124442, 6.468283, 14.027091], [8.050291, -0.85884, 14.026302], [7.490218, 3.122962, 14.023714], [9.753042, 1.412081, 14.378363], [3.673328, 2.481724, 14.025439], [7.858311, 1.095293, 12.122474], [1.721458, 2.285448, 12.123376], [9.455535, 3.314969, 12.126345], [3.317982, 4.506049, 12.124125], [8.370115, -2.770503, 12.04836], [9.773013, 1.40671, 10.143042], [3.633342, 2.53985, 10.13937], [3.060937, 6.413898, 10.144164], [8.118467, -0.809618, 10.141151], [7.551863, 3.056214, 10.139191], [3.327262, 4.502655, 8.165121], [5.593727, 2.795512, 8.227399], [7.870323, 1.099299, 8.158459], [1.730078, 2.283159, 8.158033], [9.461931, 3.320039, 8.160222], [8.074247, -0.851404, 6.254815], [7.506068, 3.126295, 6.250029], [9.78563, 1.42403, 5.923515], [3.687958, 2.477594, 6.245412], [3.120716, 6.459609, 6.258827], [2.829048, 0.02963, 16.40137], [8.294342, 5.580041, 16.391506], [5.568396, -0.034173, 16.397526], [8.357826, -2.763357, 16.041197], [5.551229, 5.650279, 16.385169], [4.160306, 1.471271, 18.292219], [7.002373, -1.378197, 18.294013], [4.123432, 6.977454, 18.295597], [6.944225, 4.132919, 18.28288], [4.175462, -1.369489, 18.37695], [5.564971, 2.793818, 0.022374], [5.579986, 5.567652, 0.017128], [2.745462, 0.014892, 0.033414], [8.372604, 5.611942, 0.035761], [5.571451, 0.019996, 0.042922], [6.961036, 4.158607, 1.996101], [4.185458, -1.365331, 1.918386], [4.179582, 1.471058, 1.996629], [6.978489, -1.403453, 2.031127], [4.109494, 6.978742, 1.991999], [8.310734, 5.593211, 3.888079], [5.565842, -0.038827, 3.862508], [5.588711, 2.79502, 4.232479], [5.559834, 5.646834, 3.889873], [2.826296, 0.026963, 3.871215], [5.905392, 0.888844, 14.029651], [5.26802, 4.712407, 14.02041], [1.924027, 0.338993, 14.02614], [4.185956, -1.376003, 14.381835], [9.241576, 5.269402, 14.027634], [5.074045, 6.672004, 12.12126], [7.291175, 5.071415, 12.116987], [3.885681, 0.529951, 12.122546], [6.100684, -1.066889, 12.123785], [5.5882, 2.798557, 12.045606], [4.198124, -1.374855, 10.13645], [9.19899, 5.330467, 10.138533], [5.849888, 0.837566, 10.136794], [5.33322, 4.761464, 10.138073], [1.979763, 0.27357, 10.139648], [6.108849, -1.06401, 8.14981], [8.376239, -2.768048, 8.234741], [5.075712, 6.673069, 8.157296], [7.292865, 5.073009, 8.156216], [3.893721, 0.52815, 8.147114], [5.272664, 4.711467, 6.256821], [1.927053, 0.332863, 6.252038], [4.194929, -1.366256, 5.890778], [9.247398, 5.274924, 6.257157], [5.932981, 0.888348, 6.238799]]}}, {"cell": "Σ5(100) twist boundary with one Zn", "site": "in place of one Pt, 0.0 Å from site 1, with like sites only 2.56 Å apart, 10 neighbours at 2.50–2.85 Å and the next at 3.53", "energy_from_the_grain_eV": 0.191, "k_mesh": [4, 4, 2], "energy_eV": -1244462.7587115115, "stress_GPa": [[2.6576, -0.0789, 0.0274], [-0.0789, 2.6775, -0.0186], [0.0274, -0.0186, -0.6196]], "total_site_moment_bohr_magnetons": 0.0, "start_made_by": "relaxation in the learned potential PET-OMat", "start_angstrom": {"symbols": ["Pt", "Pt", "Pt", "Pt", "Pt", "Pt", "Pt", "Pt", "Pt", "Pt", "Pt", "Pt", "Pt", "Pt", "Pt", "Pt", "Pt", "Pt", "Pt", "Pt", "Pt", "Pt", "Pt", "Pt", "Pt", "Pt", "Pt", "Pt", "Pt", "Pt", "Pt", "Pt", "Pt", "Pt", "Pt", "Pt", "Pt", "Pt", "Pt", "Pt", "Pt", "Pt", "Pt", "Pt", "Pt", "Pt", "Pt", "Pt", "Pt", "Pt", "Pt", "Pt", "Pt", "Pt", "Pt", "Pt", "Pt", "Pt", "Pt", "Pt", "Pt", "Pt", "Pt", "Pt", "Pt", "Pt", "Pt", "Pt", "Pt", "Pt", "Pt", "Pt", "Pt", "Pt", "Pt", "Pt", "Pt", "Pt", "Pt", "Pt", "Pt", "Pt", "Pt", "Pt", "Pt", "Pt", "Pt", "Pt", "Pt", "Pt", "Pt", "Pt", "Pt", "Pt", "Pt", "Pt", "Pt", "Pt", "Zn", "Pt"], "cell": [[8.357578, -2.785859, 0.0], [2.785859, 8.357578, 0.0], [0.0, 0.0, 20.254744]], "positions": [[8.425816, 2.811792, 16.387529], [2.735292, 2.793732, 16.389224], [2.803471, 5.528278, 16.388008], [5.579631, 2.800903, 16.03284], [8.35868, 0.073917, 16.390787], [9.756575, 4.250896, 18.292357], [4.244107, 4.197959, 18.291445], [6.919918, 1.408205, 18.291636], [1.403694, 1.354166, 18.293685], [1.402269, 4.198061, 18.369338], [8.360571, -2.767171, 0.022708], [8.377831, -0.001612, 0.018455], [8.34473, 2.795165, 0.023662], [2.819252, 2.819088, 0.017958], [2.786477, 5.614319, 0.020581], [1.402203, 1.361649, 1.995728], [9.762579, 1.416046, 1.922967], [9.754019, 4.25711, 2.009611], [4.248712, 4.198424, 2.004003], [6.919052, 1.406216, 2.003552], [2.72999, 2.793902, 3.903216], [2.813815, 5.535705, 3.901486], [8.325138, -2.757649, 4.280141], [8.361998, 0.080672, 3.903753], [8.431025, 2.820543, 3.906027], [3.110655, 6.467522, 14.024901], [8.035152, -0.861869, 14.026319], [7.484161, 3.125172, 14.024717], [9.753513, 1.407595, 14.374159], [3.667406, 2.477202, 14.025005], [7.844544, 1.09775, 12.116453], [1.703866, 2.281744, 12.124438], [9.433904, 3.319092, 12.116063], [3.288313, 4.51088, 12.126348], [8.358624, -2.773227, 12.041141], [9.745374, 1.406643, 10.139971], [3.610063, 2.550747, 10.143757], [3.029665, 6.418339, 10.126603], [8.097564, -0.816021, 10.128675], [7.536746, 3.066736, 10.121455], [3.284897, 4.527869, 8.146371], [5.568945, 2.808368, 8.240399], [7.840438, 1.088264, 8.151369], [1.70756, 2.28983, 8.168439], [9.427287, 3.34656, 8.104056], [8.034005, -0.87067, 6.258287], [7.441558, 3.097494, 6.254183], [9.760765, 1.463525, 5.908832], [3.660675, 2.482945, 6.270428], [3.118887, 6.509033, 6.251206], [2.852059, 0.027732, 16.386667], [8.306956, 5.579489, 16.390385], [5.592558, -0.040534, 16.385408], [8.363202, -2.771003, 16.035201], [5.567603, 5.646024, 16.385588], [4.18826, 1.465644, 18.289751], [7.026412, -1.373775, 18.292976], [4.130431, 6.979828, 18.290382], [6.975233, 4.139918, 18.29093], [4.184327, -1.375117, 18.366434], [5.582045, 2.802309, 0.019362], [5.593397, 5.566873, 0.020384], [2.767698, 0.009578, 0.014147], [8.383938, 5.60103, 0.019905], [5.568085, 0.038304, 0.019356], [6.979331, 4.143271, 2.008787], [4.181167, -1.369967, 1.921189], [4.18665, 1.463975, 2.001347], [7.023497, -1.378368, 2.003767], [4.130625, 6.984841, 2.003953], [8.343601, 5.561444, 3.959018], [5.592231, -0.066657, 3.896327], [5.571988, 2.784924, 4.251566], [5.591764, 5.651055, 3.894695], [2.839048, 0.029476, 3.897731], [5.895301, 0.891644, 14.015437], [5.251489, 4.709732, 14.020277], [1.914025, 0.339894, 14.020551], [4.182509, -1.377834, 14.380985], [9.237086, 5.265483, 14.023243], [5.059345, 6.666196, 12.119396], [7.279976, 5.074583, 12.118378], [3.876238, 0.525555, 12.121248], [6.093892, -1.068227, 12.115352], [5.573687, 2.812368, 12.04561], [4.189612, -1.388564, 10.131408], [9.18236, 5.325543, 10.124221], [5.834578, 0.851264, 10.147106], [5.294037, 4.765364, 10.147708], [1.975016, 0.269351, 10.150979], [6.083814, -1.100246, 8.133357], [8.354422, -2.767385, 8.222801], [5.061551, 6.665631, 8.16065], [7.28301, 5.070038, 8.128161], [3.874821, 0.52639, 8.173808], [5.256267, 4.698449, 6.249969], [1.912724, 0.35541, 6.264572], [4.176669, -1.396353, 5.906436], [9.236573, 5.269999, 6.287152], [5.867964, 0.850293, 6.266193]]}, "relaxed_by_dft_angstrom": {"symbols": ["Pt", "Pt", "Pt", "Pt", "Pt", "Pt", "Pt", "Pt", "Pt", "Pt", "Pt", "Pt", "Pt", "Pt", "Pt", "Pt", "Pt", "Pt", "Pt", "Pt", "Pt", "Pt", "Pt", "Pt", "Pt", "Pt", "Pt", "Pt", "Pt", "Pt", "Pt", "Pt", "Pt", "Pt", "Pt", "Pt", "Pt", "Pt", "Pt", "Pt", "Pt", "Pt", "Pt", "Pt", "Pt", "Pt", "Pt", "Pt", "Pt", "Pt", "Pt", "Pt", "Pt", "Pt", "Pt", "Pt", "Pt", "Pt", "Pt", "Pt", "Pt", "Pt", "Pt", "Pt", "Pt", "Pt", "Pt", "Pt", "Pt", "Pt", "Pt", "Pt", "Pt", "Pt", "Pt", "Pt", "Pt", "Pt", "Pt", "Pt", "Pt", "Pt", "Pt", "Pt", "Pt", "Pt", "Pt", "Pt", "Pt", "Pt", "Pt", "Pt", "Pt", "Pt", "Pt", "Pt", "Pt", "Pt", "Zn", "Pt"], "cell": [[8.357578, -2.785859, 0.0], [2.785859, 8.357578, 0.0], [0.0, 0.0, 20.254744]], "positions": [[8.420414, 2.812237, 16.388641], [2.732826, 2.794589, 16.389308], [2.798901, 5.530755, 16.389736], [5.580605, 2.803802, 16.031809], [8.353647, 0.072231, 16.389754], [9.754754, 4.250548, 18.291827], [4.242268, 4.197291, 18.291292], [6.919965, 1.40786, 18.293789], [1.3985, 1.358839, 18.294006], [1.401973, 4.200809, 18.368647], [8.359351, -2.767059, 0.02173], [8.37488, -0.001451, 0.019705], [8.343652, 2.796533, 0.023843], [2.818674, 2.818845, 0.016096], [2.787429, 5.613169, 0.020604], [1.39703, 1.363602, 1.996889], [9.761589, 1.411702, 1.922427], [9.75696, 4.250136, 2.008742], [4.243913, 4.195378, 2.004608], [6.916616, 1.40396, 2.003916], [2.723501, 2.795751, 3.907189], [2.811115, 5.539419, 3.898799], [8.314107, -2.759461, 4.277299], [8.356434, 0.075974, 3.908282], [8.419956, 2.810533, 3.898187], [3.10496, 6.46635, 14.026421], [8.04211, -0.860057, 14.0209], [7.488388, 3.126876, 14.022122], [9.75186, 1.406612, 14.373041], [3.666109, 2.478956, 14.027271], [7.843384, 1.102742, 12.111759], [1.705112, 2.280309, 12.124611], [9.435117, 3.323312, 12.112149], [3.284465, 4.509866, 12.130177], [8.36266, -2.771991, 12.037012], [9.747141, 1.410741, 10.137148], [3.611712, 2.552495, 10.146059], [3.031802, 6.417353, 10.129367], [8.099977, -0.811624, 10.127076], [7.540895, 3.075256, 10.113235], [3.286582, 4.520811, 8.146498], [5.571139, 2.808086, 8.240729], [7.842543, 1.100352, 8.151421], [1.706021, 2.287469, 8.168416], [9.43798, 3.357218, 8.086765], [8.036378, -0.868243, 6.264265], [7.447176, 3.102441, 6.251763], [9.763354, 1.469821, 5.907115], [3.660027, 2.479906, 6.270472], [3.125519, 6.505135, 6.250788], [2.845572, 0.026566, 16.391307], [8.305251, 5.579504, 16.389405], [5.587638, -0.037118, 16.386117], [8.361286, -2.770212, 16.035403], [5.565891, 5.644596, 16.387492], [4.187787, 1.46461, 18.289214], [7.021471, -1.37532, 18.291871], [4.130315, 6.982259, 18.292651], [6.971308, 4.141771, 18.292068], [4.183387, -1.373579, 18.36753], [5.579568, 2.798693, 0.020523], [5.594368, 5.567311, 0.019945], [2.768752, 0.012596, 0.015482], [8.383089, 5.598357, 0.022434], [5.567004, 0.035287, 0.022725], [6.975052, 4.144316, 2.010728], [4.183071, -1.372001, 1.927697], [4.182948, 1.462099, 2.008324], [7.02092, -1.384253, 2.008024], [4.136664, 6.983422, 2.00052], [8.359361, 5.549335, 3.965386], [5.581993, -0.071302, 3.899983], [5.569271, 2.775511, 4.24967], [5.590416, 5.640533, 3.894096], [2.828028, 0.021908, 3.900738], [5.899812, 0.891933, 14.015206], [5.252141, 4.713383, 14.021587], [1.916587, 0.333167, 14.0223], [4.185844, -1.377075, 14.380823], [9.237886, 5.271041, 14.021682], [5.060049, 6.667861, 12.122235], [7.279922, 5.075957, 12.116569], [3.88373, 0.526105, 12.126442], [6.098875, -1.072165, 12.112781], [5.574331, 2.820639, 12.048265], [4.195815, -1.38939, 10.131207], [9.184311, 5.324796, 10.1161], [5.839734, 0.852357, 10.148742], [5.29665, 4.767768, 10.14808], [1.982782, 0.269382, 10.153857], [6.088598, -1.104141, 8.126877], [8.356315, -2.767139, 8.221099], [5.057238, 6.667829, 8.16585], [7.283641, 5.077657, 8.112827], [3.882034, 0.526451, 8.177259], [5.257869, 4.69525, 6.252687], [1.913256, 0.35399, 6.269405], [4.174949, -1.403794, 5.91016], [9.244733, 5.283637, 6.283675], [5.871498, 0.850141, 6.265774]]}}], "run_times": ["r²SCAN equation of state in the DFT code (1 atoms): 10 s on 16 vCPUs (Intel Xeon).", "vibrations with the learned potential PET-OMat (108 atoms): 93 s on 16 vCPUs (AMD EPYC).", "search for sites, and vibrations, with the learned potential PET-OMat, 4 runs (88 to 108 atoms): 78 to 189 s each on 16 vCPUs (AMD EPYC, Intel Xeon).", "r²SCAN relaxation, 13 runs (88 to 108 atoms): 51 to 666 s each on 16 vCPUs (AMD EPYC, Intel Xeon).", "search for the boundary's structure with the learned potential PET-OMat, 3 runs (88 to 100 atoms): 73 to 100 s each on 16 vCPUs (AMD EPYC).", "r²SCAN relaxation, 2 runs (100 atoms): 258 to 285 s each on 60 vCPUs (AMD EPYC)."]}